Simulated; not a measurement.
{"series": "XPS shifts: added H atoms in amorphous Ga–Zn oxide (Ga:Zn = 1:2)", "what_changes": "the site", "about": "These values are gathered from the members' own records, and the series may have further members that aren't given here. A pair of members is compared in the methods that have both. The methods disagree on it if two put it in opposite orders, each by more than any stated margin, and it's otherwise too close to tell if one is within that margin. Signs are counted likewise. A percentage is null where the mean size is within the margin. Agreement between methods doesn't show that they're right.", "quantities": [{"quantity": "the change from the perfect film in the mean initial-state shift of the O within 4 Å of the defect at charge −1, in eV", "methods_and_checks": ["Plane-wave PAW DFT in VASP 6.6.1, with the potentials In_d, Ga_d_GW, Zn, O and H, at 450 eV, in a periodic amorphous cell of about 72 metal atoms, made self-consistent at the one k-point (¼, ¼, ¼). Each run begins with a rough one in PBEsol, which in a charged cell gives a BRMIX warning, as it starts from neutral atoms. Every run is a single point at a structure that r²SCAN relaxed in our DFT code, in a cell that a learned potential had quenched. A defect's structure is a minimum from a search about one site. It needn't be the lowest there, nor its charge the stable one. The cell has one defect for about 100 O, and a uniform background cancels any charge. Its O are matched to the perfect film's by the least movement, which also names any vacant site, and a distance from the defect is from the nearest of that site and its H. r²SCAN and LAK are meta-GGAs, and HSE06 is a screened hybrid. A shift is a core electron's binding energy, as XPS sees it, less its element's mean in the perfect cell. An initial-state shift has no hole, and is that of the depth of r²SCAN's 1s level, for the metals too. A shift with the hole comes from the cost in total energy of taking an electron from one atom's O 1s, In 3d, Ga 2p or Zn 2p shell and out of the cell, while the valence electrons relax, without spin, and the atoms and the other core electrons are held. That cost less the 1s level's depth is set against its mean over eight O, or two atoms of that metal, drawn at random from the perfect cell, and the difference is added to the initial-state shift. A defect's cell is aligned with the perfect one on the levels of the half of the atoms that lie furthest from the defect. The atoms described are any hydroxyl's O, the nearest metal to any H on metal and, where electrons are trapped, the nearby metal or pair of metals whose spheres gain most s electrons in r²SCAN. Beside an H, those must also match the metals that hold the electrons in our DFT code. If that leaves no O or no metal, the most changed one is added, which is that within 4 Å whose 1s level the defect moves most, up or down. In, Ga and Zn count as bonded to O within 2.65, 2.35 and 2.5 Å, and to H within 2.45, 2.2 and 2.25, and H to O within 1.3. An initial-state shift can have the wrong sign beside a defect: in our first 450 or so defects, r²SCAN's hole added 0.4 to 1.0 eV at a hydroxyl, and took 0.3 to 1.0 eV from a metal with trapped electrons, 0.2 ± 0.1 from a hydride's metal and 0.1 ± 0.2 from an O beside a vacancy. Beside a charged defect that was alone, with no free carriers, the shifts would be roughly 0.2 eV higher for each positive charge and lower for each negative one, which can be 100% of them, and that isn't added. The few drawn atoms leave the zero of the shifts with a hole unsure by about 0.04 eV, or 8% of a shift of 0.5 eV. In five defects' cells, a cutoff of 600 eV or four k-points moved r²SCAN's shifts by at most 0.01 eV, or 2% of their mean size. Between gases, such shifts were within about 5% of those of PySCF with all electrons, though each metal had only two or three gases. No larger cell was tried, and no second code has repeated a film. Against hydroxyls' measured O 1s shifts in eight crystalline hydroxides and oxyhydroxides, r²SCAN's were 14% (0.16 eV) off on average, mostly too small, which passes our bar of 25%. LAK's and HSE06's were 12% off. In amorphous InGaZnO₄, ZnGa₂O₄ and ZnAl₂O₄, seven separations of O 1s from a metal's line, less the same in that metal's own oxide, were 92% (0.23 eV) off in r²SCAN, which misses that bar, though the sources themselves scatter by 0.1 to 0.3 eV. The shifts of metal–metal bonds in GaSe and InSe had the right sign and were 33% too small, but are too few for a test. No shift at a vacancy or a hydride was checked."], "members": [{"member": "cell 1, site 108", "note": "Its form is of a sort that usually isn't the lowest at this charge."}, {"member": "cell 1, site 117", "note": "Its form is of a sort that usually isn't the lowest at this charge.", "r²SCAN": -0.06}, {"member": "cell 1, site 123", "note": "Its form is of a sort that usually isn't the lowest at this charge."}, {"member": "cell 1, site 154", "note": "Its form leaves a lasting rearrangement of the film. Its form is of a sort that usually isn't the lowest at this charge.", "r²SCAN": -0.17}, {"member": "cell 2, site 108", "note": "Its form leaves a lasting rearrangement of the film. Its form is of a sort that usually isn't the lowest at this charge.", "r²SCAN": -0.2}, {"member": "cell 2, site 131", "note": "Its form is of a sort that usually isn't the lowest at this charge.", "r²SCAN": -0.19}, {"member": "cell 2, site 134", "note": "Its form is of a sort that usually isn't the lowest at this charge.", "r²SCAN": -0.17}, {"member": "cell 2, site 95", "note": "Its form is of a sort that usually isn't the lowest at this charge.", "r²SCAN": -0.17}, {"member": "cell 3, site 113", "note": "Its form is of a sort that usually isn't the lowest at this charge.", "r²SCAN": -0.24}, {"member": "cell 3, site 124", "note": "Its form leaves a lasting rearrangement of the film. Its form is of a sort that usually isn't the lowest at this charge.", "r²SCAN": -0.13}, {"member": "cell 3, site 128", "note": "Its form leaves a lasting rearrangement of the film. Its form is of a sort that usually isn't the lowest at this charge.", "r²SCAN": -0.1}, {"member": "cell 3, site 96", "note": "Its form leaves a lasting rearrangement of the film. Its form is of a sort that usually isn't the lowest at this charge.", "r²SCAN": -0.01}, {"member": "cell 4, site 104", "note": "Its form leaves a lasting rearrangement of the film. Its form is of a sort that usually isn't the lowest at this charge."}, {"member": "cell 4, site 120", "note": "Its form is of a sort that usually isn't the lowest at this charge.", "r²SCAN": -0.19}, {"member": "cell 4, site 152", "note": "Its form leaves a lasting rearrangement of the film. Its form is of a sort that usually isn't the lowest at this charge.", "r²SCAN": -0.2}, {"member": "cell 4, site 75", "note": "Its form leaves a lasting rearrangement of the film. Its form lies over another that a wider search found at its site. Its form is of a sort that usually isn't the lowest at this charge.", "r²SCAN": -0.1}, {"member": "cell 4, site 75, from a later search", "note": "Its form is of a sort that usually isn't the lowest at this charge.", "r²SCAN": -0.08}, {"member": "cell 5, site 113", "note": "Its form leaves a lasting rearrangement of the film. Its form is of a sort that usually isn't the lowest at this charge.", "r²SCAN": 0.03}, {"member": "cell 5, site 116", "note": "Its form is of a sort that usually isn't the lowest at this charge.", "r²SCAN": -0.19}, {"member": "cell 5, site 126", "note": "Its form is of a sort that usually isn't the lowest at this charge."}, {"member": "cell 5, site 138", "note": "Its form is of a sort that usually isn't the lowest at this charge.", "r²SCAN": -0.2}, {"member": "cell 6, site 126", "note": "Its form leaves a lasting rearrangement of the film. Its form is of a sort that usually isn't the lowest at this charge.", "r²SCAN": 0.05}, {"member": "cell 6, site 147", "note": "Its form is of a sort that usually isn't the lowest at this charge.", "r²SCAN": -0.14}, {"member": "cell 6, site 73", "note": "Its form is of a sort that usually isn't the lowest at this charge."}, {"member": "cell 6, site 99", "note": "Its form leaves a lasting rearrangement of the film. Its form is of a sort that usually isn't the lowest at this charge.", "r²SCAN": -0.01}, {"member": "cell 7, site 107", "note": "Its form leaves a lasting rearrangement of the film. Its form is of a sort that usually isn't the lowest at this charge."}, {"member": "cell 7, site 122", "note": "Its form leaves a lasting rearrangement of the film. Its form is of a sort that usually isn't the lowest at this charge.", "r²SCAN": -0.29}, {"member": "cell 7, site 137", "note": "Its form is of a sort that usually isn't the lowest at this charge.", "r²SCAN": -0.03}, {"member": "cell 7, site 140", "note": "Its form is of a sort that usually isn't the lowest at this charge.", "r²SCAN": 0.13}]}, {"quantity": "the change from the perfect film in the number of the cell's O with an initial-state shift of over +0.8 eV at charge −1", "methods_and_checks": ["Plane-wave PAW DFT in VASP 6.6.1, with the potentials In_d, Ga_d_GW, Zn, O and H, at 450 eV, in a periodic amorphous cell of about 72 metal atoms, made self-consistent at the one k-point (¼, ¼, ¼). Each run begins with a rough one in PBEsol, which in a charged cell gives a BRMIX warning, as it starts from neutral atoms. Every run is a single point at a structure that r²SCAN relaxed in our DFT code, in a cell that a learned potential had quenched. A defect's structure is a minimum from a search about one site. It needn't be the lowest there, nor its charge the stable one. The cell has one defect for about 100 O, and a uniform background cancels any charge. Its O are matched to the perfect film's by the least movement, which also names any vacant site, and a distance from the defect is from the nearest of that site and its H. r²SCAN and LAK are meta-GGAs, and HSE06 is a screened hybrid. A shift is a core electron's binding energy, as XPS sees it, less its element's mean in the perfect cell. An initial-state shift has no hole, and is that of the depth of r²SCAN's 1s level, for the metals too. A shift with the hole comes from the cost in total energy of taking an electron from one atom's O 1s, In 3d, Ga 2p or Zn 2p shell and out of the cell, while the valence electrons relax, without spin, and the atoms and the other core electrons are held. That cost less the 1s level's depth is set against its mean over eight O, or two atoms of that metal, drawn at random from the perfect cell, and the difference is added to the initial-state shift. A defect's cell is aligned with the perfect one on the levels of the half of the atoms that lie furthest from the defect. The atoms described are any hydroxyl's O, the nearest metal to any H on metal and, where electrons are trapped, the nearby metal or pair of metals whose spheres gain most s electrons in r²SCAN. Beside an H, those must also match the metals that hold the electrons in our DFT code. If that leaves no O or no metal, the most changed one is added, which is that within 4 Å whose 1s level the defect moves most, up or down. In, Ga and Zn count as bonded to O within 2.65, 2.35 and 2.5 Å, and to H within 2.45, 2.2 and 2.25, and H to O within 1.3. An initial-state shift can have the wrong sign beside a defect: in our first 450 or so defects, r²SCAN's hole added 0.4 to 1.0 eV at a hydroxyl, and took 0.3 to 1.0 eV from a metal with trapped electrons, 0.2 ± 0.1 from a hydride's metal and 0.1 ± 0.2 from an O beside a vacancy. Beside a charged defect that was alone, with no free carriers, the shifts would be roughly 0.2 eV higher for each positive charge and lower for each negative one, which can be 100% of them, and that isn't added. The few drawn atoms leave the zero of the shifts with a hole unsure by about 0.04 eV, or 8% of a shift of 0.5 eV. In five defects' cells, a cutoff of 600 eV or four k-points moved r²SCAN's shifts by at most 0.01 eV, or 2% of their mean size. Between gases, such shifts were within about 5% of those of PySCF with all electrons, though each metal had only two or three gases. No larger cell was tried, and no second code has repeated a film. Against hydroxyls' measured O 1s shifts in eight crystalline hydroxides and oxyhydroxides, r²SCAN's were 14% (0.16 eV) off on average, mostly too small, which passes our bar of 25%. LAK's and HSE06's were 12% off. In amorphous InGaZnO₄, ZnGa₂O₄ and ZnAl₂O₄, seven separations of O 1s from a metal's line, less the same in that metal's own oxide, were 92% (0.23 eV) off in r²SCAN, which misses that bar, though the sources themselves scatter by 0.1 to 0.3 eV. The shifts of metal–metal bonds in GaSe and InSe had the right sign and were 33% too small, but are too few for a test. No shift at a vacancy or a hydride was checked."], "members": [{"member": "cell 1, site 108", "note": "Its form is of a sort that usually isn't the lowest at this charge.", "r²SCAN": 0.0}, {"member": "cell 1, site 117", "note": "Its form is of a sort that usually isn't the lowest at this charge.", "r²SCAN": -1.0}, {"member": "cell 1, site 123", "note": "Its form is of a sort that usually isn't the lowest at this charge.", "r²SCAN": -1.0}, {"member": "cell 1, site 154", "note": "Its form leaves a lasting rearrangement of the film. Its form is of a sort that usually isn't the lowest at this charge.", "r²SCAN": -2.0}, {"member": "cell 2, site 108", "note": "Its form leaves a lasting rearrangement of the film. Its form is of a sort that usually isn't the lowest at this charge.", "r²SCAN": -2.0}, {"member": "cell 2, site 131", "note": "Its form is of a sort that usually isn't the lowest at this charge.", "r²SCAN": -1.0}, {"member": "cell 2, site 134", "note": "Its form is of a sort that usually isn't the lowest at this charge.", "r²SCAN": -2.0}, {"member": "cell 2, site 95", "note": "Its form is of a sort that usually isn't the lowest at this charge.", "r²SCAN": -2.0}, {"member": "cell 3, site 113", "note": "Its form is of a sort that usually isn't the lowest at this charge.", "r²SCAN": 0.0}, {"member": "cell 3, site 124", "note": "Its form leaves a lasting rearrangement of the film. Its form is of a sort that usually isn't the lowest at this charge.", "r²SCAN": -1.0}, {"member": "cell 3, site 128", "note": "Its form leaves a lasting rearrangement of the film. Its form is of a sort that usually isn't the lowest at this charge.", "r²SCAN": 0.0}, {"member": "cell 3, site 96", "note": "Its form leaves a lasting rearrangement of the film. Its form is of a sort that usually isn't the lowest at this charge.", "r²SCAN": 3.0}, {"member": "cell 4, site 104", "note": "Its form leaves a lasting rearrangement of the film. Its form is of a sort that usually isn't the lowest at this charge.", "r²SCAN": -1.0}, {"member": "cell 4, site 120", "note": "Its form is of a sort that usually isn't the lowest at this charge.", "r²SCAN": 1.0}, {"member": "cell 4, site 152", "note": "Its form leaves a lasting rearrangement of the film. Its form is of a sort that usually isn't the lowest at this charge.", "r²SCAN": -1.0}, {"member": "cell 4, site 75", "note": "Its form leaves a lasting rearrangement of the film. Its form lies over another that a wider search found at its site. Its form is of a sort that usually isn't the lowest at this charge.", "r²SCAN": -1.0}, {"member": "cell 4, site 75, from a later search", "note": "Its form is of a sort that usually isn't the lowest at this charge.", "r²SCAN": -1.0}, {"member": "cell 5, site 113", "note": "Its form leaves a lasting rearrangement of the film. Its form is of a sort that usually isn't the lowest at this charge.", "r²SCAN": 1.0}, {"member": "cell 5, site 116", "note": "Its form is of a sort that usually isn't the lowest at this charge.", "r²SCAN": -1.0}, {"member": "cell 5, site 126", "note": "Its form is of a sort that usually isn't the lowest at this charge.", "r²SCAN": -1.0}, {"member": "cell 5, site 138", "note": "Its form is of a sort that usually isn't the lowest at this charge.", "r²SCAN": -1.0}, {"member": "cell 6, site 126", "note": "Its form leaves a lasting rearrangement of the film. Its form is of a sort that usually isn't the lowest at this charge.", "r²SCAN": -1.0}, {"member": "cell 6, site 147", "note": "Its form is of a sort that usually isn't the lowest at this charge.", "r²SCAN": 0.0}, {"member": "cell 6, site 73", "note": "Its form is of a sort that usually isn't the lowest at this charge.", "r²SCAN": 0.0}, {"member": "cell 6, site 99", "note": "Its form leaves a lasting rearrangement of the film. Its form is of a sort that usually isn't the lowest at this charge.", "r²SCAN": 0.0}, {"member": "cell 7, site 107", "note": "Its form leaves a lasting rearrangement of the film. Its form is of a sort that usually isn't the lowest at this charge.", "r²SCAN": 3.0}, {"member": "cell 7, site 122", "note": "Its form leaves a lasting rearrangement of the film. Its form is of a sort that usually isn't the lowest at this charge.", "r²SCAN": 0.0}, {"member": "cell 7, site 137", "note": "Its form is of a sort that usually isn't the lowest at this charge.", "r²SCAN": 0.0}, {"member": "cell 7, site 140", "note": "Its form is of a sort that usually isn't the lowest at this charge.", "r²SCAN": 0.0}]}, {"quantity": "the change from the perfect film in the mean initial-state shift of the O other than a hydroxyl's within 4 Å of the defect at charge −1 (with two electrons trapped on metals), in eV", "methods_and_checks": ["Plane-wave PAW DFT in VASP 6.6.1, with the potentials In_d, Ga_d_GW, Zn, O and H, at 450 eV, in a periodic amorphous cell of about 72 metal atoms, made self-consistent at the one k-point (¼, ¼, ¼). Each run begins with a rough one in PBEsol, which in a charged cell gives a BRMIX warning, as it starts from neutral atoms. Every run is a single point at a structure that r²SCAN relaxed in our DFT code, in a cell that a learned potential had quenched. A defect's structure is a minimum from a search about one site. It needn't be the lowest there, nor its charge the stable one. The cell has one defect for about 100 O, and a uniform background cancels any charge. Its O are matched to the perfect film's by the least movement, which also names any vacant site, and a distance from the defect is from the nearest of that site and its H. r²SCAN and LAK are meta-GGAs, and HSE06 is a screened hybrid. A shift is a core electron's binding energy, as XPS sees it, less its element's mean in the perfect cell. An initial-state shift has no hole, and is that of the depth of r²SCAN's 1s level, for the metals too. A shift with the hole comes from the cost in total energy of taking an electron from one atom's O 1s, In 3d, Ga 2p or Zn 2p shell and out of the cell, while the valence electrons relax, without spin, and the atoms and the other core electrons are held. That cost less the 1s level's depth is set against its mean over eight O, or two atoms of that metal, drawn at random from the perfect cell, and the difference is added to the initial-state shift. A defect's cell is aligned with the perfect one on the levels of the half of the atoms that lie furthest from the defect. The atoms described are any hydroxyl's O, the nearest metal to any H on metal and, where electrons are trapped, the nearby metal or pair of metals whose spheres gain most s electrons in r²SCAN. Beside an H, those must also match the metals that hold the electrons in our DFT code. If that leaves no O or no metal, the most changed one is added, which is that within 4 Å whose 1s level the defect moves most, up or down. In, Ga and Zn count as bonded to O within 2.65, 2.35 and 2.5 Å, and to H within 2.45, 2.2 and 2.25, and H to O within 1.3. An initial-state shift can have the wrong sign beside a defect: in our first 450 or so defects, r²SCAN's hole added 0.4 to 1.0 eV at a hydroxyl, and took 0.3 to 1.0 eV from a metal with trapped electrons, 0.2 ± 0.1 from a hydride's metal and 0.1 ± 0.2 from an O beside a vacancy. Beside a charged defect that was alone, with no free carriers, the shifts would be roughly 0.2 eV higher for each positive charge and lower for each negative one, which can be 100% of them, and that isn't added. The few drawn atoms leave the zero of the shifts with a hole unsure by about 0.04 eV, or 8% of a shift of 0.5 eV. In five defects' cells, a cutoff of 600 eV or four k-points moved r²SCAN's shifts by at most 0.01 eV, or 2% of their mean size. Between gases, such shifts were within about 5% of those of PySCF with all electrons, though each metal had only two or three gases. No larger cell was tried, and no second code has repeated a film. Against hydroxyls' measured O 1s shifts in eight crystalline hydroxides and oxyhydroxides, r²SCAN's were 14% (0.16 eV) off on average, mostly too small, which passes our bar of 25%. LAK's and HSE06's were 12% off. In amorphous InGaZnO₄, ZnGa₂O₄ and ZnAl₂O₄, seven separations of O 1s from a metal's line, less the same in that metal's own oxide, were 92% (0.23 eV) off in r²SCAN, which misses that bar, though the sources themselves scatter by 0.1 to 0.3 eV. The shifts of metal–metal bonds in GaSe and InSe had the right sign and were 33% too small, but are too few for a test. No shift at a vacancy or a hydride was checked."], "members": [{"member": "cell 1, site 108", "note": "Its form is of a sort that in HSE06 is almost never as stable as charge +1, except in Ga-rich films with no In.", "r²SCAN": -0.11}, {"member": "cell 1, site 117", "note": "Its form is of a sort that in HSE06 is almost never as stable as charge +1, except in Ga-rich films with no In.", "r²SCAN": -0.05}, {"member": "cell 1, site 123", "note": "Its form is of a sort that in HSE06 is almost never as stable as charge +1, except in Ga-rich films with no In.", "r²SCAN": -0.17}, {"member": "cell 1, site 154", "note": "Its form is of a sort that in HSE06 is almost never as stable as charge +1, except in Ga-rich films with no In.", "r²SCAN": -0.27}, {"member": "cell 2, site 108", "note": "Its form leaves a lasting rearrangement of the film. Its form is of a sort that in HSE06 is almost never as stable as charge +1, except in Ga-rich films with no In.", "r²SCAN": -0.3}, {"member": "cell 2, site 131", "note": "Its form lies over another that a wider search found at its site. Its form is of a sort that in HSE06 is almost never as stable as charge +1, except in Ga-rich films with no In."}, {"member": "cell 2, site 134", "note": "Its form is shallow in r²SCAN, and may ionise in a larger cell. Its form lies over another that a wider search found at its site. Its form is of a sort that in HSE06 is almost never as stable as charge +1, except in Ga-rich films with no In.", "r²SCAN": -0.08}, {"member": "cell 2, site 95", "note": "Its form is shallow in r²SCAN, and may ionise in a larger cell. Its form is of a sort that in HSE06 is almost never as stable as charge +1, except in Ga-rich films with no In.", "r²SCAN": -0.08}, {"member": "cell 3, site 113", "note": "Its form is of a sort that in HSE06 is almost never as stable as charge +1, except in Ga-rich films with no In.", "r²SCAN": -0.03}, {"member": "cell 3, site 124", "note": "Its form is shallow in r²SCAN, and may ionise in a larger cell. Its form is of a sort that in HSE06 is almost never as stable as charge +1, except in Ga-rich films with no In.", "r²SCAN": 0.0}, {"member": "cell 3, site 128", "note": "Its form leaves a lasting rearrangement of the film. Its form is of a sort that in HSE06 is almost never as stable as charge +1, except in Ga-rich films with no In. Its form relaxes to another structure in HSE06.", "r²SCAN": 0.22}, {"member": "cell 3, site 96", "note": "Its form leaves a lasting rearrangement of the film. Its form lies over another that a wider search found at its site. Its form is of a sort that in HSE06 is almost never as stable as charge +1, except in Ga-rich films with no In.", "r²SCAN": 0.11}, {"member": "cell 3, site 96, from a search of the whole cell", "note": "Its form leaves a lasting rearrangement of the film. Its form is of a sort that in HSE06 is almost never as stable as charge +1, except in Ga-rich films with no In.", "r²SCAN": 0.19}, {"member": "cell 4, site 104", "note": "Its form leaves a lasting rearrangement of the film. Its form is of a sort that in HSE06 is almost never as stable as charge +1, except in Ga-rich films with no In.", "r²SCAN": -0.01}, {"member": "cell 4, site 120", "note": "Its form leaves a lasting rearrangement of the film. Its form lies over another that a wider search found at its site. Its form is of a sort that in HSE06 is almost never as stable as charge +1, except in Ga-rich films with no In.", "r²SCAN": -0.22}, {"member": "cell 4, site 120, from a search of the whole cell", "note": "Its form leaves a lasting rearrangement of the film. Its form is of a sort that in HSE06 is almost never as stable as charge +1, except in Ga-rich films with no In.", "r²SCAN": -0.2}, {"member": "cell 4, site 152", "note": "Its form is shallow in r²SCAN, and may ionise in a larger cell. Its form leaves a lasting rearrangement of the film. Its form is of a sort that in HSE06 is almost never as stable as charge +1, except in Ga-rich films with no In.", "r²SCAN": -0.02}, {"member": "cell 4, site 75", "note": "Its form is of a sort that in HSE06 is almost never as stable as charge +1, except in Ga-rich films with no In."}, {"member": "cell 5, site 113", "note": "Its form leaves a lasting rearrangement of the film. Its form lies over another that a wider search found at its site. Its form is of a sort that in HSE06 is almost never as stable as charge +1, except in Ga-rich films with no In.", "r²SCAN": 0.09}, {"member": "cell 5, site 116", "note": "Its form is of a sort that in HSE06 is almost never as stable as charge +1, except in Ga-rich films with no In.", "r²SCAN": -0.01}, {"member": "cell 5, site 126", "note": "Its form is shallow in r²SCAN, and may ionise in a larger cell. Its form leaves a lasting rearrangement of the film. Its form is of a sort that in HSE06 is almost never as stable as charge +1, except in Ga-rich films with no In.", "r²SCAN": -0.01}, {"member": "cell 5, site 138", "note": "Its form lies over another that a wider search found at its site. Its form is of a sort that in HSE06 is almost never as stable as charge +1, except in Ga-rich films with no In."}, {"member": "cell 6, site 126", "note": "Its form leaves a lasting rearrangement of the film. Its form is of a sort that in HSE06 is almost never as stable as charge +1, except in Ga-rich films with no In.", "r²SCAN": 0.05}, {"member": "cell 6, site 147", "note": "Its form leaves a lasting rearrangement of the film. Its form lies over another that a wider search found at its site. Its form is of a sort that in HSE06 is almost never as stable as charge +1, except in Ga-rich films with no In.", "r²SCAN": 0.03}, {"member": "cell 6, site 73", "note": "Its form lies over another that a wider search found at its site. Its form is of a sort that in HSE06 is almost never as stable as charge +1, except in Ga-rich films with no In.", "r²SCAN": 0.11}, {"member": "cell 6, site 73, from a search of the whole cell", "note": "Its form leaves a lasting rearrangement of the film. Its form is of a sort that in HSE06 is almost never as stable as charge +1, except in Ga-rich films with no In.", "r²SCAN": 0.11}, {"member": "cell 6, site 99", "note": "Its form is shallow in r²SCAN, and may ionise in a larger cell. Its form is of a sort that in HSE06 is almost never as stable as charge +1, except in Ga-rich films with no In.", "r²SCAN": -0.2}, {"member": "cell 7, site 107", "note": "Its form leaves a lasting rearrangement of the film. Its form is of a sort that in HSE06 is almost never as stable as charge +1, except in Ga-rich films with no In.", "r²SCAN": -0.01}, {"member": "cell 7, site 122", "note": "Its form lies over another that a wider search found at its site. Its form is of a sort that in HSE06 is almost never as stable as charge +1, except in Ga-rich films with no In.", "r²SCAN": -0.07}, {"member": "cell 7, site 122, from a search of the whole cell", "note": "Its form leaves a lasting rearrangement of the film. Its form is of a sort that in HSE06 is almost never as stable as charge +1, except in Ga-rich films with no In.", "r²SCAN": -0.11}, {"member": "cell 7, site 137", "note": "Its form leaves a lasting rearrangement of the film. Its form lies over another that a wider search found at its site. Its form is of a sort that in HSE06 is almost never as stable as charge +1, except in Ga-rich films with no In.", "r²SCAN": -0.02}, {"member": "cell 7, site 140", "note": "Its form is shallow in r²SCAN, and may ionise in a larger cell. Its form leaves a lasting rearrangement of the film. Its form is of a sort that in HSE06 is almost never as stable as charge +1, except in Ga-rich films with no In.", "r²SCAN": 0.1}]}, {"quantity": "the change from the perfect film in the number of the cell's O other than a hydroxyl's with an initial-state shift of over +0.8 eV at charge −1 (with two electrons trapped on metals)", "methods_and_checks": ["Plane-wave PAW DFT in VASP 6.6.1, with the potentials In_d, Ga_d_GW, Zn, O and H, at 450 eV, in a periodic amorphous cell of about 72 metal atoms, made self-consistent at the one k-point (¼, ¼, ¼). Each run begins with a rough one in PBEsol, which in a charged cell gives a BRMIX warning, as it starts from neutral atoms. Every run is a single point at a structure that r²SCAN relaxed in our DFT code, in a cell that a learned potential had quenched. A defect's structure is a minimum from a search about one site. It needn't be the lowest there, nor its charge the stable one. The cell has one defect for about 100 O, and a uniform background cancels any charge. Its O are matched to the perfect film's by the least movement, which also names any vacant site, and a distance from the defect is from the nearest of that site and its H. r²SCAN and LAK are meta-GGAs, and HSE06 is a screened hybrid. A shift is a core electron's binding energy, as XPS sees it, less its element's mean in the perfect cell. An initial-state shift has no hole, and is that of the depth of r²SCAN's 1s level, for the metals too. A shift with the hole comes from the cost in total energy of taking an electron from one atom's O 1s, In 3d, Ga 2p or Zn 2p shell and out of the cell, while the valence electrons relax, without spin, and the atoms and the other core electrons are held. That cost less the 1s level's depth is set against its mean over eight O, or two atoms of that metal, drawn at random from the perfect cell, and the difference is added to the initial-state shift. A defect's cell is aligned with the perfect one on the levels of the half of the atoms that lie furthest from the defect. The atoms described are any hydroxyl's O, the nearest metal to any H on metal and, where electrons are trapped, the nearby metal or pair of metals whose spheres gain most s electrons in r²SCAN. Beside an H, those must also match the metals that hold the electrons in our DFT code. If that leaves no O or no metal, the most changed one is added, which is that within 4 Å whose 1s level the defect moves most, up or down. In, Ga and Zn count as bonded to O within 2.65, 2.35 and 2.5 Å, and to H within 2.45, 2.2 and 2.25, and H to O within 1.3. An initial-state shift can have the wrong sign beside a defect: in our first 450 or so defects, r²SCAN's hole added 0.4 to 1.0 eV at a hydroxyl, and took 0.3 to 1.0 eV from a metal with trapped electrons, 0.2 ± 0.1 from a hydride's metal and 0.1 ± 0.2 from an O beside a vacancy. Beside a charged defect that was alone, with no free carriers, the shifts would be roughly 0.2 eV higher for each positive charge and lower for each negative one, which can be 100% of them, and that isn't added. The few drawn atoms leave the zero of the shifts with a hole unsure by about 0.04 eV, or 8% of a shift of 0.5 eV. In five defects' cells, a cutoff of 600 eV or four k-points moved r²SCAN's shifts by at most 0.01 eV, or 2% of their mean size. Between gases, such shifts were within about 5% of those of PySCF with all electrons, though each metal had only two or three gases. No larger cell was tried, and no second code has repeated a film. Against hydroxyls' measured O 1s shifts in eight crystalline hydroxides and oxyhydroxides, r²SCAN's were 14% (0.16 eV) off on average, mostly too small, which passes our bar of 25%. LAK's and HSE06's were 12% off. In amorphous InGaZnO₄, ZnGa₂O₄ and ZnAl₂O₄, seven separations of O 1s from a metal's line, less the same in that metal's own oxide, were 92% (0.23 eV) off in r²SCAN, which misses that bar, though the sources themselves scatter by 0.1 to 0.3 eV. The shifts of metal–metal bonds in GaSe and InSe had the right sign and were 33% too small, but are too few for a test. No shift at a vacancy or a hydride was checked."], "members": [{"member": "cell 1, site 108", "note": "Its form is of a sort that in HSE06 is almost never as stable as charge +1, except in Ga-rich films with no In.", "r²SCAN": -2.0}, {"member": "cell 1, site 117", "note": "Its form is of a sort that in HSE06 is almost never as stable as charge +1, except in Ga-rich films with no In.", "r²SCAN": -1.0}, {"member": "cell 1, site 123", "note": "Its form is of a sort that in HSE06 is almost never as stable as charge +1, except in Ga-rich films with no In.", "r²SCAN": -1.0}, {"member": "cell 1, site 154", "note": "Its form is of a sort that in HSE06 is almost never as stable as charge +1, except in Ga-rich films with no In.", "r²SCAN": -2.0}, {"member": "cell 2, site 108", "note": "Its form leaves a lasting rearrangement of the film. Its form is of a sort that in HSE06 is almost never as stable as charge +1, except in Ga-rich films with no In.", "r²SCAN": -1.0}, {"member": "cell 2, site 131", "note": "Its form lies over another that a wider search found at its site. Its form is of a sort that in HSE06 is almost never as stable as charge +1, except in Ga-rich films with no In.", "r²SCAN": 0.0}, {"member": "cell 2, site 134", "note": "Its form is shallow in r²SCAN, and may ionise in a larger cell. Its form lies over another that a wider search found at its site. Its form is of a sort that in HSE06 is almost never as stable as charge +1, except in Ga-rich films with no In.", "r²SCAN": 0.0}, {"member": "cell 2, site 95", "note": "Its form is shallow in r²SCAN, and may ionise in a larger cell. Its form is of a sort that in HSE06 is almost never as stable as charge +1, except in Ga-rich films with no In.", "r²SCAN": -3.0}, {"member": "cell 3, site 113", "note": "Its form is of a sort that in HSE06 is almost never as stable as charge +1, except in Ga-rich films with no In.", "r²SCAN": -1.0}, {"member": "cell 3, site 124", "note": "Its form is shallow in r²SCAN, and may ionise in a larger cell. Its form is of a sort that in HSE06 is almost never as stable as charge +1, except in Ga-rich films with no In.", "r²SCAN": 1.0}, {"member": "cell 3, site 128", "note": "Its form leaves a lasting rearrangement of the film. Its form is of a sort that in HSE06 is almost never as stable as charge +1, except in Ga-rich films with no In. Its form relaxes to another structure in HSE06.", "r²SCAN": -2.0}, {"member": "cell 3, site 96", "note": "Its form leaves a lasting rearrangement of the film. Its form lies over another that a wider search found at its site. Its form is of a sort that in HSE06 is almost never as stable as charge +1, except in Ga-rich films with no In.", "r²SCAN": 1.0}, {"member": "cell 3, site 96, from a search of the whole cell", "note": "Its form leaves a lasting rearrangement of the film. Its form is of a sort that in HSE06 is almost never as stable as charge +1, except in Ga-rich films with no In.", "r²SCAN": -3.0}, {"member": "cell 4, site 104", "note": "Its form leaves a lasting rearrangement of the film. Its form is of a sort that in HSE06 is almost never as stable as charge +1, except in Ga-rich films with no In.", "r²SCAN": -1.0}, {"member": "cell 4, site 120", "note": "Its form leaves a lasting rearrangement of the film. Its form lies over another that a wider search found at its site. Its form is of a sort that in HSE06 is almost never as stable as charge +1, except in Ga-rich films with no In.", "r²SCAN": -1.0}, {"member": "cell 4, site 120, from a search of the whole cell", "note": "Its form leaves a lasting rearrangement of the film. Its form is of a sort that in HSE06 is almost never as stable as charge +1, except in Ga-rich films with no In.", "r²SCAN": 0.0}, {"member": "cell 4, site 152", "note": "Its form is shallow in r²SCAN, and may ionise in a larger cell. Its form leaves a lasting rearrangement of the film. Its form is of a sort that in HSE06 is almost never as stable as charge +1, except in Ga-rich films with no In.", "r²SCAN": -1.0}, {"member": "cell 4, site 75", "note": "Its form is of a sort that in HSE06 is almost never as stable as charge +1, except in Ga-rich films with no In.", "r²SCAN": -1.0}, {"member": "cell 5, site 113", "note": "Its form leaves a lasting rearrangement of the film. Its form lies over another that a wider search found at its site. Its form is of a sort that in HSE06 is almost never as stable as charge +1, except in Ga-rich films with no In.", "r²SCAN": -1.0}, {"member": "cell 5, site 116", "note": "Its form is of a sort that in HSE06 is almost never as stable as charge +1, except in Ga-rich films with no In.", "r²SCAN": -1.0}, {"member": "cell 5, site 126", "note": "Its form is shallow in r²SCAN, and may ionise in a larger cell. Its form leaves a lasting rearrangement of the film. Its form is of a sort that in HSE06 is almost never as stable as charge +1, except in Ga-rich films with no In.", "r²SCAN": 0.0}, {"member": "cell 5, site 138", "note": "Its form lies over another that a wider search found at its site. Its form is of a sort that in HSE06 is almost never as stable as charge +1, except in Ga-rich films with no In.", "r²SCAN": -1.0}, {"member": "cell 6, site 126", "note": "Its form leaves a lasting rearrangement of the film. Its form is of a sort that in HSE06 is almost never as stable as charge +1, except in Ga-rich films with no In.", "r²SCAN": -1.0}, {"member": "cell 6, site 147", "note": "Its form leaves a lasting rearrangement of the film. Its form lies over another that a wider search found at its site. Its form is of a sort that in HSE06 is almost never as stable as charge +1, except in Ga-rich films with no In.", "r²SCAN": -1.0}, {"member": "cell 6, site 73", "note": "Its form lies over another that a wider search found at its site. Its form is of a sort that in HSE06 is almost never as stable as charge +1, except in Ga-rich films with no In.", "r²SCAN": 1.0}, {"member": "cell 6, site 73, from a search of the whole cell", "note": "Its form leaves a lasting rearrangement of the film. Its form is of a sort that in HSE06 is almost never as stable as charge +1, except in Ga-rich films with no In.", "r²SCAN": 0.0}, {"member": "cell 6, site 99", "note": "Its form is shallow in r²SCAN, and may ionise in a larger cell. Its form is of a sort that in HSE06 is almost never as stable as charge +1, except in Ga-rich films with no In.", "r²SCAN": 0.0}, {"member": "cell 7, site 107", "note": "Its form leaves a lasting rearrangement of the film. Its form is of a sort that in HSE06 is almost never as stable as charge +1, except in Ga-rich films with no In.", "r²SCAN": -1.0}, {"member": "cell 7, site 122", "note": "Its form lies over another that a wider search found at its site. Its form is of a sort that in HSE06 is almost never as stable as charge +1, except in Ga-rich films with no In.", "r²SCAN": -1.0}, {"member": "cell 7, site 122, from a search of the whole cell", "note": "Its form leaves a lasting rearrangement of the film. Its form is of a sort that in HSE06 is almost never as stable as charge +1, except in Ga-rich films with no In.", "r²SCAN": -1.0}, {"member": "cell 7, site 137", "note": "Its form leaves a lasting rearrangement of the film. Its form lies over another that a wider search found at its site. Its form is of a sort that in HSE06 is almost never as stable as charge +1, except in Ga-rich films with no In.", "r²SCAN": 1.0}, {"member": "cell 7, site 140", "note": "Its form is shallow in r²SCAN, and may ionise in a larger cell. Its form leaves a lasting rearrangement of the film. Its form is of a sort that in HSE06 is almost never as stable as charge +1, except in Ga-rich films with no In.", "r²SCAN": -1.0}]}, {"quantity": "the change from the perfect film in the mean initial-state shift of the O other than a hydroxyl's within 4 Å of the defect at charge +1, in eV", "methods_and_checks": ["Plane-wave PAW DFT in VASP 6.6.1, with the potentials In_d, Ga_d_GW, Zn, O and H, at 450 eV, in a periodic amorphous cell of about 72 metal atoms, made self-consistent at the one k-point (¼, ¼, ¼). Each run begins with a rough one in PBEsol, which in a charged cell gives a BRMIX warning, as it starts from neutral atoms. Every run is a single point at a structure that r²SCAN relaxed in our DFT code, in a cell that a learned potential had quenched. A defect's structure is a minimum from a search about one site. It needn't be the lowest there, nor its charge the stable one. The cell has one defect for about 100 O, and a uniform background cancels any charge. Its O are matched to the perfect film's by the least movement, which also names any vacant site, and a distance from the defect is from the nearest of that site and its H. r²SCAN and LAK are meta-GGAs, and HSE06 is a screened hybrid. A shift is a core electron's binding energy, as XPS sees it, less its element's mean in the perfect cell. An initial-state shift has no hole, and is that of the depth of r²SCAN's 1s level, for the metals too. A shift with the hole comes from the cost in total energy of taking an electron from one atom's O 1s, In 3d, Ga 2p or Zn 2p shell and out of the cell, while the valence electrons relax, without spin, and the atoms and the other core electrons are held. That cost less the 1s level's depth is set against its mean over eight O, or two atoms of that metal, drawn at random from the perfect cell, and the difference is added to the initial-state shift. A defect's cell is aligned with the perfect one on the levels of the half of the atoms that lie furthest from the defect. The atoms described are any hydroxyl's O, the nearest metal to any H on metal and, where electrons are trapped, the nearby metal or pair of metals whose spheres gain most s electrons in r²SCAN. Beside an H, those must also match the metals that hold the electrons in our DFT code. If that leaves no O or no metal, the most changed one is added, which is that within 4 Å whose 1s level the defect moves most, up or down. In, Ga and Zn count as bonded to O within 2.65, 2.35 and 2.5 Å, and to H within 2.45, 2.2 and 2.25, and H to O within 1.3. An initial-state shift can have the wrong sign beside a defect: in our first 450 or so defects, r²SCAN's hole added 0.4 to 1.0 eV at a hydroxyl, and took 0.3 to 1.0 eV from a metal with trapped electrons, 0.2 ± 0.1 from a hydride's metal and 0.1 ± 0.2 from an O beside a vacancy. Beside a charged defect that was alone, with no free carriers, the shifts would be roughly 0.2 eV higher for each positive charge and lower for each negative one, which can be 100% of them, and that isn't added. The few drawn atoms leave the zero of the shifts with a hole unsure by about 0.04 eV, or 8% of a shift of 0.5 eV. In five defects' cells, a cutoff of 600 eV or four k-points moved r²SCAN's shifts by at most 0.01 eV, or 2% of their mean size. Between gases, such shifts were within about 5% of those of PySCF with all electrons, though each metal had only two or three gases. No larger cell was tried, and no second code has repeated a film. Against hydroxyls' measured O 1s shifts in eight crystalline hydroxides and oxyhydroxides, r²SCAN's were 14% (0.16 eV) off on average, mostly too small, which passes our bar of 25%. LAK's and HSE06's were 12% off. In amorphous InGaZnO₄, ZnGa₂O₄ and ZnAl₂O₄, seven separations of O 1s from a metal's line, less the same in that metal's own oxide, were 92% (0.23 eV) off in r²SCAN, which misses that bar, though the sources themselves scatter by 0.1 to 0.3 eV. The shifts of metal–metal bonds in GaSe and InSe had the right sign and were 33% too small, but are too few for a test. No shift at a vacancy or a hydride was checked."], "members": [{"member": "cell 1, site 108", "r²SCAN": 0.07}, {"member": "cell 1, site 117", "note": "Its form leaves a lasting rearrangement of the film.", "r²SCAN": 0.14}, {"member": "cell 1, site 123", "note": "Its form leaves a lasting rearrangement of the film.", "r²SCAN": 0.0}, {"member": "cell 1, site 154", "r²SCAN": 0.13}, {"member": "cell 2, site 108", "note": "Its form leaves a lasting rearrangement of the film. Its form lies over another that a wider search found at its site.", "r²SCAN": 0.07}, {"member": "cell 2, site 131", "note": "Its form leaves a lasting rearrangement of the film.", "r²SCAN": 0.11}, {"member": "cell 2, site 134", "note": "Its form leaves a lasting rearrangement of the film.", "r²SCAN": 0.07}, {"member": "cell 2, site 95", "r²SCAN": 0.14}, {"member": "cell 3, site 113", "r²SCAN": 0.18}, {"member": "cell 3, site 124", "note": "Its form leaves a lasting rearrangement of the film.", "r²SCAN": -0.04}, {"member": "cell 3, site 128", "r²SCAN": 0.16}, {"member": "cell 3, site 96"}, {"member": "cell 4, site 104", "note": "Its form leaves a lasting rearrangement of the film.", "r²SCAN": 0.07}, {"member": "cell 4, site 120", "note": "Its form leaves a lasting rearrangement of the film.", "r²SCAN": 0.13}, {"member": "cell 4, site 152", "r²SCAN": -0.03}, {"member": "cell 4, site 75", "note": "Its form leaves a lasting rearrangement of the film.", "r²SCAN": 0.11}, {"member": "cell 5, site 113", "r²SCAN": 0.2}, {"member": "cell 5, site 116", "note": "Its form leaves a lasting rearrangement of the film.", "r²SCAN": 0.04}, {"member": "cell 5, site 126", "note": "Its form leaves a lasting rearrangement of the film.", "r²SCAN": -0.02}, {"member": "cell 5, site 138", "r²SCAN": 0.09}, {"member": "cell 6, site 126", "r²SCAN": 0.2}, {"member": "cell 6, site 147", "r²SCAN": 0.14}, {"member": "cell 6, site 73", "r²SCAN": 0.07}, {"member": "cell 6, site 99", "note": "Its form leaves a lasting rearrangement of the film.", "r²SCAN": 0.14}, {"member": "cell 7, site 107", "note": "Its form leaves a lasting rearrangement of the film.", "r²SCAN": -0.03}, {"member": "cell 7, site 122", "r²SCAN": 0.02}, {"member": "cell 7, site 140", "note": "Its form leaves a lasting rearrangement of the film.", "r²SCAN": 0.01}]}, {"quantity": "the change from the perfect film in the number of the cell's O other than a hydroxyl's with an initial-state shift of over +0.8 eV at charge +1", "methods_and_checks": ["Plane-wave PAW DFT in VASP 6.6.1, with the potentials In_d, Ga_d_GW, Zn, O and H, at 450 eV, in a periodic amorphous cell of about 72 metal atoms, made self-consistent at the one k-point (¼, ¼, ¼). Each run begins with a rough one in PBEsol, which in a charged cell gives a BRMIX warning, as it starts from neutral atoms. Every run is a single point at a structure that r²SCAN relaxed in our DFT code, in a cell that a learned potential had quenched. A defect's structure is a minimum from a search about one site. It needn't be the lowest there, nor its charge the stable one. The cell has one defect for about 100 O, and a uniform background cancels any charge. Its O are matched to the perfect film's by the least movement, which also names any vacant site, and a distance from the defect is from the nearest of that site and its H. r²SCAN and LAK are meta-GGAs, and HSE06 is a screened hybrid. A shift is a core electron's binding energy, as XPS sees it, less its element's mean in the perfect cell. An initial-state shift has no hole, and is that of the depth of r²SCAN's 1s level, for the metals too. A shift with the hole comes from the cost in total energy of taking an electron from one atom's O 1s, In 3d, Ga 2p or Zn 2p shell and out of the cell, while the valence electrons relax, without spin, and the atoms and the other core electrons are held. That cost less the 1s level's depth is set against its mean over eight O, or two atoms of that metal, drawn at random from the perfect cell, and the difference is added to the initial-state shift. A defect's cell is aligned with the perfect one on the levels of the half of the atoms that lie furthest from the defect. The atoms described are any hydroxyl's O, the nearest metal to any H on metal and, where electrons are trapped, the nearby metal or pair of metals whose spheres gain most s electrons in r²SCAN. Beside an H, those must also match the metals that hold the electrons in our DFT code. If that leaves no O or no metal, the most changed one is added, which is that within 4 Å whose 1s level the defect moves most, up or down. In, Ga and Zn count as bonded to O within 2.65, 2.35 and 2.5 Å, and to H within 2.45, 2.2 and 2.25, and H to O within 1.3. An initial-state shift can have the wrong sign beside a defect: in our first 450 or so defects, r²SCAN's hole added 0.4 to 1.0 eV at a hydroxyl, and took 0.3 to 1.0 eV from a metal with trapped electrons, 0.2 ± 0.1 from a hydride's metal and 0.1 ± 0.2 from an O beside a vacancy. Beside a charged defect that was alone, with no free carriers, the shifts would be roughly 0.2 eV higher for each positive charge and lower for each negative one, which can be 100% of them, and that isn't added. The few drawn atoms leave the zero of the shifts with a hole unsure by about 0.04 eV, or 8% of a shift of 0.5 eV. In five defects' cells, a cutoff of 600 eV or four k-points moved r²SCAN's shifts by at most 0.01 eV, or 2% of their mean size. Between gases, such shifts were within about 5% of those of PySCF with all electrons, though each metal had only two or three gases. No larger cell was tried, and no second code has repeated a film. Against hydroxyls' measured O 1s shifts in eight crystalline hydroxides and oxyhydroxides, r²SCAN's were 14% (0.16 eV) off on average, mostly too small, which passes our bar of 25%. LAK's and HSE06's were 12% off. In amorphous InGaZnO₄, ZnGa₂O₄ and ZnAl₂O₄, seven separations of O 1s from a metal's line, less the same in that metal's own oxide, were 92% (0.23 eV) off in r²SCAN, which misses that bar, though the sources themselves scatter by 0.1 to 0.3 eV. The shifts of metal–metal bonds in GaSe and InSe had the right sign and were 33% too small, but are too few for a test. No shift at a vacancy or a hydride was checked."], "members": [{"member": "cell 1, site 108", "r²SCAN": 1.0}, {"member": "cell 1, site 117", "note": "Its form leaves a lasting rearrangement of the film.", "r²SCAN": 2.0}, {"member": "cell 1, site 123", "note": "Its form leaves a lasting rearrangement of the film.", "r²SCAN": 1.0}, {"member": "cell 1, site 154", "r²SCAN": 1.0}, {"member": "cell 2, site 108", "note": "Its form leaves a lasting rearrangement of the film. Its form lies over another that a wider search found at its site.", "r²SCAN": -2.0}, {"member": "cell 2, site 131", "note": "Its form leaves a lasting rearrangement of the film.", "r²SCAN": -1.0}, {"member": "cell 2, site 134", "note": "Its form leaves a lasting rearrangement of the film.", "r²SCAN": -1.0}, {"member": "cell 2, site 95", "r²SCAN": 0.0}, {"member": "cell 3, site 113", "r²SCAN": 4.0}, {"member": "cell 3, site 124", "note": "Its form leaves a lasting rearrangement of the film.", "r²SCAN": 0.0}, {"member": "cell 3, site 128", "r²SCAN": 1.0}, {"member": "cell 3, site 96", "r²SCAN": 2.0}, {"member": "cell 4, site 104", "note": "Its form leaves a lasting rearrangement of the film.", "r²SCAN": 0.0}, {"member": "cell 4, site 120", "note": "Its form leaves a lasting rearrangement of the film.", "r²SCAN": -1.0}, {"member": "cell 4, site 152", "r²SCAN": -1.0}, {"member": "cell 4, site 75", "note": "Its form leaves a lasting rearrangement of the film.", "r²SCAN": -1.0}, {"member": "cell 5, site 113", "r²SCAN": 0.0}, {"member": "cell 5, site 116", "note": "Its form leaves a lasting rearrangement of the film.", "r²SCAN": -1.0}, {"member": "cell 5, site 126", "note": "Its form leaves a lasting rearrangement of the film.", "r²SCAN": 0.0}, {"member": "cell 5, site 138", "r²SCAN": 2.0}, {"member": "cell 6, site 126", "r²SCAN": 0.0}, {"member": "cell 6, site 147", "r²SCAN": 0.0}, {"member": "cell 6, site 73", "r²SCAN": 1.0}, {"member": "cell 6, site 99", "note": "Its form leaves a lasting rearrangement of the film.", "r²SCAN": 1.0}, {"member": "cell 7, site 107", "note": "Its form leaves a lasting rearrangement of the film.", "r²SCAN": 0.0}, {"member": "cell 7, site 122", "r²SCAN": 1.0}, {"member": "cell 7, site 140", "note": "Its form leaves a lasting rearrangement of the film.", "r²SCAN": 2.0}]}, {"quantity": "the Ga 2p shift of a metal with a share of the trapped electrons at charge −1 (with two electrons trapped on metals), with the hole, in eV", "methods_and_checks": ["Plane-wave PAW DFT in VASP 6.6.1, with the potentials In_d, Ga_d_GW, Zn, O and H, at 450 eV, in a periodic amorphous cell of about 72 metal atoms, made self-consistent at the one k-point (¼, ¼, ¼). Each run begins with a rough one in PBEsol, which in a charged cell gives a BRMIX warning, as it starts from neutral atoms. Every run is a single point at a structure that r²SCAN relaxed in our DFT code, in a cell that a learned potential had quenched. A defect's structure is a minimum from a search about one site. It needn't be the lowest there, nor its charge the stable one. The cell has one defect for about 100 O, and a uniform background cancels any charge. Its O are matched to the perfect film's by the least movement, which also names any vacant site, and a distance from the defect is from the nearest of that site and its H. r²SCAN and LAK are meta-GGAs, and HSE06 is a screened hybrid. A shift is a core electron's binding energy, as XPS sees it, less its element's mean in the perfect cell. An initial-state shift has no hole, and is that of the depth of r²SCAN's 1s level, for the metals too. A shift with the hole comes from the cost in total energy of taking an electron from one atom's O 1s, In 3d, Ga 2p or Zn 2p shell and out of the cell, while the valence electrons relax, without spin, and the atoms and the other core electrons are held. That cost less the 1s level's depth is set against its mean over eight O, or two atoms of that metal, drawn at random from the perfect cell, and the difference is added to the initial-state shift. A defect's cell is aligned with the perfect one on the levels of the half of the atoms that lie furthest from the defect. The atoms described are any hydroxyl's O, the nearest metal to any H on metal and, where electrons are trapped, the nearby metal or pair of metals whose spheres gain most s electrons in r²SCAN. Beside an H, those must also match the metals that hold the electrons in our DFT code. If that leaves no O or no metal, the most changed one is added, which is that within 4 Å whose 1s level the defect moves most, up or down. In, Ga and Zn count as bonded to O within 2.65, 2.35 and 2.5 Å, and to H within 2.45, 2.2 and 2.25, and H to O within 1.3. An initial-state shift can have the wrong sign beside a defect: in our first 450 or so defects, r²SCAN's hole added 0.4 to 1.0 eV at a hydroxyl, and took 0.3 to 1.0 eV from a metal with trapped electrons, 0.2 ± 0.1 from a hydride's metal and 0.1 ± 0.2 from an O beside a vacancy. Beside a charged defect that was alone, with no free carriers, the shifts would be roughly 0.2 eV higher for each positive charge and lower for each negative one, which can be 100% of them, and that isn't added. The few drawn atoms leave the zero of the shifts with a hole unsure by about 0.04 eV, or 8% of a shift of 0.5 eV. In five defects' cells, a cutoff of 600 eV or four k-points moved r²SCAN's shifts by at most 0.01 eV, or 2% of their mean size. Between gases, such shifts were within about 5% of those of PySCF with all electrons, though each metal had only two or three gases. No larger cell was tried, and no second code has repeated a film. Against hydroxyls' measured O 1s shifts in eight crystalline hydroxides and oxyhydroxides, r²SCAN's were 14% (0.16 eV) off on average, mostly too small, which passes our bar of 25%. LAK's and HSE06's were 12% off. In amorphous InGaZnO₄, ZnGa₂O₄ and ZnAl₂O₄, seven separations of O 1s from a metal's line, less the same in that metal's own oxide, were 92% (0.23 eV) off in r²SCAN, which misses that bar, though the sources themselves scatter by 0.1 to 0.3 eV. The shifts of metal–metal bonds in GaSe and InSe had the right sign and were 33% too small, but are too few for a test. No shift at a vacancy or a hydride was checked."], "members": [{"member": "cell 1, site 108, Ga 13 (3 O)", "note": "Its form is of a sort that in HSE06 is almost never as stable as charge +1, except in Ga-rich films with no In.", "r²SCAN": -0.98, "LAK": -1.04, "HSE06": -1.06}, {"member": "cell 1, site 123, Ga 13 (3 O)", "note": "Its form is of a sort that in HSE06 is almost never as stable as charge +1, except in Ga-rich films with no In.", "r²SCAN": -0.89, "LAK": -0.96, "HSE06": -0.97}, {"member": "cell 1, site 154, Ga 13 (3 O)", "note": "Its form is of a sort that in HSE06 is almost never as stable as charge +1, except in Ga-rich films with no In.", "LAK": -0.83, "HSE06": -0.86}, {"member": "cell 2, site 108, Ga 19 (3 O)", "note": "Its form leaves a lasting rearrangement of the film. Its form is of a sort that in HSE06 is almost never as stable as charge +1, except in Ga-rich films with no In.", "r²SCAN": -0.62, "LAK": -0.63, "HSE06": -0.65}, {"member": "cell 2, site 134, Ga 1 (3 O)", "note": "Its form is shallow in r²SCAN, and may ionise in a larger cell. Its form lies over another that a wider search found at its site. Its form is of a sort that in HSE06 is almost never as stable as charge +1, except in Ga-rich films with no In.", "r²SCAN": -1.26, "LAK": -1.29, "HSE06": -1.41}, {"member": "cell 3, site 113, Ga 2 (3 O)", "note": "Its form is of a sort that in HSE06 is almost never as stable as charge +1, except in Ga-rich films with no In.", "r²SCAN": -0.51, "LAK": -0.52, "HSE06": -0.57}, {"member": "cell 3, site 128, Ga 10 (3 O)", "note": "Its form leaves a lasting rearrangement of the film. Its form is of a sort that in HSE06 is almost never as stable as charge +1, except in Ga-rich films with no In. Its form relaxes to another structure in HSE06.", "r²SCAN": 0.09, "LAK": 0.09, "HSE06": 0.08}, {"member": "cell 3, site 128, Ga 3 (3 O)", "note": "Its form leaves a lasting rearrangement of the film. Its form is of a sort that in HSE06 is almost never as stable as charge +1, except in Ga-rich films with no In. Its form relaxes to another structure in HSE06.", "r²SCAN": -0.01, "LAK": -0.01, "HSE06": -0.02}, {"member": "cell 3, site 96, from a search of the whole cell, Ga 14 (3 O)", "note": "Its form leaves a lasting rearrangement of the film. Its form is of a sort that in HSE06 is almost never as stable as charge +1, except in Ga-rich films with no In.", "r²SCAN": -0.71, "LAK": -0.71, "HSE06": -0.8}, {"member": "cell 4, site 120, Ga 14 (3 O)", "note": "Its form leaves a lasting rearrangement of the film. Its form lies over another that a wider search found at its site. Its form is of a sort that in HSE06 is almost never as stable as charge +1, except in Ga-rich films with no In.", "r²SCAN": -0.51, "LAK": -0.54, "HSE06": -0.56}, {"member": "cell 4, site 120, from a search of the whole cell, Ga 14 (3 O)", "note": "Its form leaves a lasting rearrangement of the film. Its form is of a sort that in HSE06 is almost never as stable as charge +1, except in Ga-rich films with no In.", "LAK": -0.45, "HSE06": -0.47}, {"member": "cell 4, site 152, Ga 22 (3 O)", "note": "Its form is shallow in r²SCAN, and may ionise in a larger cell. Its form leaves a lasting rearrangement of the film. Its form is of a sort that in HSE06 is almost never as stable as charge +1, except in Ga-rich films with no In.", "r²SCAN": -0.84, "LAK": -0.92, "HSE06": -0.95}, {"member": "cell 4, site 75, Ga 18 (3 O)", "note": "Its form is of a sort that in HSE06 is almost never as stable as charge +1, except in Ga-rich films with no In."}, {"member": "cell 5, site 113, Ga 9 (3 O)", "note": "Its form leaves a lasting rearrangement of the film. Its form lies over another that a wider search found at its site. Its form is of a sort that in HSE06 is almost never as stable as charge +1, except in Ga-rich films with no In.", "r²SCAN": -0.96, "LAK": -1.0, "HSE06": -1.05}, {"member": "cell 6, site 73, from a search of the whole cell, Ga 17 (3 O)", "note": "Its form leaves a lasting rearrangement of the film. Its form is of a sort that in HSE06 is almost never as stable as charge +1, except in Ga-rich films with no In.", "r²SCAN": -0.55, "LAK": -0.57, "HSE06": -0.62}, {"member": "cell 6, site 99, Ga 9 (3 O)", "note": "Its form is shallow in r²SCAN, and may ionise in a larger cell. Its form is of a sort that in HSE06 is almost never as stable as charge +1, except in Ga-rich films with no In.", "HSE06": -1.25}, {"member": "cell 7, site 122, from a search of the whole cell, Ga 8 (3 O)", "note": "Its form leaves a lasting rearrangement of the film. Its form is of a sort that in HSE06 is almost never as stable as charge +1, except in Ga-rich films with no In.", "r²SCAN": -0.51, "LAK": -0.5, "HSE06": -0.57}, {"member": "cell 7, site 137, Ga 11 (3 O)", "note": "Its form leaves a lasting rearrangement of the film. Its form lies over another that a wider search found at its site. Its form is of a sort that in HSE06 is almost never as stable as charge +1, except in Ga-rich films with no In.", "r²SCAN": -0.81, "LAK": -0.84, "HSE06": -0.92}]}, {"quantity": "the Ga 2p shift of the nearest metal to an H on metal at charge −1, with the hole, in eV", "methods_and_checks": ["Plane-wave PAW DFT in VASP 6.6.1, with the potentials In_d, Ga_d_GW, Zn, O and H, at 450 eV, in a periodic amorphous cell of about 72 metal atoms, made self-consistent at the one k-point (¼, ¼, ¼). Each run begins with a rough one in PBEsol, which in a charged cell gives a BRMIX warning, as it starts from neutral atoms. Every run is a single point at a structure that r²SCAN relaxed in our DFT code, in a cell that a learned potential had quenched. A defect's structure is a minimum from a search about one site. It needn't be the lowest there, nor its charge the stable one. The cell has one defect for about 100 O, and a uniform background cancels any charge. Its O are matched to the perfect film's by the least movement, which also names any vacant site, and a distance from the defect is from the nearest of that site and its H. r²SCAN and LAK are meta-GGAs, and HSE06 is a screened hybrid. A shift is a core electron's binding energy, as XPS sees it, less its element's mean in the perfect cell. An initial-state shift has no hole, and is that of the depth of r²SCAN's 1s level, for the metals too. A shift with the hole comes from the cost in total energy of taking an electron from one atom's O 1s, In 3d, Ga 2p or Zn 2p shell and out of the cell, while the valence electrons relax, without spin, and the atoms and the other core electrons are held. That cost less the 1s level's depth is set against its mean over eight O, or two atoms of that metal, drawn at random from the perfect cell, and the difference is added to the initial-state shift. A defect's cell is aligned with the perfect one on the levels of the half of the atoms that lie furthest from the defect. The atoms described are any hydroxyl's O, the nearest metal to any H on metal and, where electrons are trapped, the nearby metal or pair of metals whose spheres gain most s electrons in r²SCAN. Beside an H, those must also match the metals that hold the electrons in our DFT code. If that leaves no O or no metal, the most changed one is added, which is that within 4 Å whose 1s level the defect moves most, up or down. In, Ga and Zn count as bonded to O within 2.65, 2.35 and 2.5 Å, and to H within 2.45, 2.2 and 2.25, and H to O within 1.3. An initial-state shift can have the wrong sign beside a defect: in our first 450 or so defects, r²SCAN's hole added 0.4 to 1.0 eV at a hydroxyl, and took 0.3 to 1.0 eV from a metal with trapped electrons, 0.2 ± 0.1 from a hydride's metal and 0.1 ± 0.2 from an O beside a vacancy. Beside a charged defect that was alone, with no free carriers, the shifts would be roughly 0.2 eV higher for each positive charge and lower for each negative one, which can be 100% of them, and that isn't added. The few drawn atoms leave the zero of the shifts with a hole unsure by about 0.04 eV, or 8% of a shift of 0.5 eV. In five defects' cells, a cutoff of 600 eV or four k-points moved r²SCAN's shifts by at most 0.01 eV, or 2% of their mean size. Between gases, such shifts were within about 5% of those of PySCF with all electrons, though each metal had only two or three gases. No larger cell was tried, and no second code has repeated a film. Against hydroxyls' measured O 1s shifts in eight crystalline hydroxides and oxyhydroxides, r²SCAN's were 14% (0.16 eV) off on average, mostly too small, which passes our bar of 25%. LAK's and HSE06's were 12% off. In amorphous InGaZnO₄, ZnGa₂O₄ and ZnAl₂O₄, seven separations of O 1s from a metal's line, less the same in that metal's own oxide, were 92% (0.23 eV) off in r²SCAN, which misses that bar, though the sources themselves scatter by 0.1 to 0.3 eV. The shifts of metal–metal bonds in GaSe and InSe had the right sign and were 33% too small, but are too few for a test. No shift at a vacancy or a hydride was checked."], "members": [{"member": "cell 1, site 108, Ga 6 (4 O and 1 H)", "note": "Its form is of a sort that usually isn't the lowest at this charge.", "r²SCAN": -0.01, "LAK": 0.03, "HSE06": -0.01}, {"member": "cell 2, site 134, Ga 15 (3 O and 1 H)", "note": "Its form is of a sort that usually isn't the lowest at this charge.", "r²SCAN": -0.17, "LAK": -0.14, "HSE06": -0.17}, {"member": "cell 4, site 152, Ga 22 (3 O and 1 H)", "note": "Its form leaves a lasting rearrangement of the film. Its form is of a sort that usually isn't the lowest at this charge.", "r²SCAN": -0.02, "LAK": -0.07, "HSE06": -0.01}, {"member": "cell 6, site 73, Ga 9 (3 O and 1 H)", "note": "Its form is of a sort that usually isn't the lowest at this charge.", "r²SCAN": -0.5, "LAK": -0.51, "HSE06": -0.55}, {"member": "cell 6, site 99, Ga 16 (3 O and 1 H)", "note": "Its form leaves a lasting rearrangement of the film. Its form is of a sort that usually isn't the lowest at this charge.", "LAK": -0.2, "HSE06": -0.25}, {"member": "cell 7, site 122, Ga 20 (3 O and 1 H)", "note": "Its form leaves a lasting rearrangement of the film. Its form is of a sort that usually isn't the lowest at this charge.", "r²SCAN": -0.13, "LAK": -0.13, "HSE06": -0.18}, {"member": "cell 7, site 140, Ga 13 (4 O and 1 H)", "note": "Its form is of a sort that usually isn't the lowest at this charge.", "r²SCAN": 0.13, "LAK": 0.18, "HSE06": 0.14}]}, {"quantity": "the O 1s shift of a hydroxyl's O at charge −1 (with two electrons trapped on metals), with the hole, in eV", "methods_and_checks": ["Plane-wave PAW DFT in VASP 6.6.1, with the potentials In_d, Ga_d_GW, Zn, O and H, at 450 eV, in a periodic amorphous cell of about 72 metal atoms, made self-consistent at the one k-point (¼, ¼, ¼). Each run begins with a rough one in PBEsol, which in a charged cell gives a BRMIX warning, as it starts from neutral atoms. Every run is a single point at a structure that r²SCAN relaxed in our DFT code, in a cell that a learned potential had quenched. A defect's structure is a minimum from a search about one site. It needn't be the lowest there, nor its charge the stable one. The cell has one defect for about 100 O, and a uniform background cancels any charge. Its O are matched to the perfect film's by the least movement, which also names any vacant site, and a distance from the defect is from the nearest of that site and its H. r²SCAN and LAK are meta-GGAs, and HSE06 is a screened hybrid. A shift is a core electron's binding energy, as XPS sees it, less its element's mean in the perfect cell. An initial-state shift has no hole, and is that of the depth of r²SCAN's 1s level, for the metals too. A shift with the hole comes from the cost in total energy of taking an electron from one atom's O 1s, In 3d, Ga 2p or Zn 2p shell and out of the cell, while the valence electrons relax, without spin, and the atoms and the other core electrons are held. That cost less the 1s level's depth is set against its mean over eight O, or two atoms of that metal, drawn at random from the perfect cell, and the difference is added to the initial-state shift. A defect's cell is aligned with the perfect one on the levels of the half of the atoms that lie furthest from the defect. The atoms described are any hydroxyl's O, the nearest metal to any H on metal and, where electrons are trapped, the nearby metal or pair of metals whose spheres gain most s electrons in r²SCAN. Beside an H, those must also match the metals that hold the electrons in our DFT code. If that leaves no O or no metal, the most changed one is added, which is that within 4 Å whose 1s level the defect moves most, up or down. In, Ga and Zn count as bonded to O within 2.65, 2.35 and 2.5 Å, and to H within 2.45, 2.2 and 2.25, and H to O within 1.3. An initial-state shift can have the wrong sign beside a defect: in our first 450 or so defects, r²SCAN's hole added 0.4 to 1.0 eV at a hydroxyl, and took 0.3 to 1.0 eV from a metal with trapped electrons, 0.2 ± 0.1 from a hydride's metal and 0.1 ± 0.2 from an O beside a vacancy. Beside a charged defect that was alone, with no free carriers, the shifts would be roughly 0.2 eV higher for each positive charge and lower for each negative one, which can be 100% of them, and that isn't added. The few drawn atoms leave the zero of the shifts with a hole unsure by about 0.04 eV, or 8% of a shift of 0.5 eV. In five defects' cells, a cutoff of 600 eV or four k-points moved r²SCAN's shifts by at most 0.01 eV, or 2% of their mean size. Between gases, such shifts were within about 5% of those of PySCF with all electrons, though each metal had only two or three gases. No larger cell was tried, and no second code has repeated a film. Against hydroxyls' measured O 1s shifts in eight crystalline hydroxides and oxyhydroxides, r²SCAN's were 14% (0.16 eV) off on average, mostly too small, which passes our bar of 25%. LAK's and HSE06's were 12% off. In amorphous InGaZnO₄, ZnGa₂O₄ and ZnAl₂O₄, seven separations of O 1s from a metal's line, less the same in that metal's own oxide, were 92% (0.23 eV) off in r²SCAN, which misses that bar, though the sources themselves scatter by 0.1 to 0.3 eV. The shifts of metal–metal bonds in GaSe and InSe had the right sign and were 33% too small, but are too few for a test. No shift at a vacancy or a hydride was checked."], "members": [{"member": "cell 1, site 108, O 143 (Zn3)", "note": "Its form is of a sort that in HSE06 is almost never as stable as charge +1, except in Ga-rich films with no In.", "r²SCAN": 1.56, "LAK": 1.68, "HSE06": 1.57}, {"member": "cell 1, site 117, O 99 (GaZn)", "note": "Its form is of a sort that in HSE06 is almost never as stable as charge +1, except in Ga-rich films with no In.", "r²SCAN": 0.75, "LAK": 0.87, "HSE06": 0.74}, {"member": "cell 1, site 123, O 93 (GaZn)", "note": "Its form is of a sort that in HSE06 is almost never as stable as charge +1, except in Ga-rich films with no In.", "r²SCAN": 1.58, "LAK": 1.72, "HSE06": 1.59}, {"member": "cell 1, site 154, O 81 (Ga2)", "note": "Its form is of a sort that in HSE06 is almost never as stable as charge +1, except in Ga-rich films with no In.", "r²SCAN": 1.28, "LAK": 1.41, "HSE06": 1.32}, {"member": "cell 2, site 108, O 136 (Zn2)", "note": "Its form leaves a lasting rearrangement of the film. Its form is of a sort that in HSE06 is almost never as stable as charge +1, except in Ga-rich films with no In.", "r²SCAN": 0.44, "LAK": 0.55, "HSE06": 0.41}, {"member": "cell 2, site 131, O 79 (GaZn2)", "note": "Its form lies over another that a wider search found at its site. Its form is of a sort that in HSE06 is almost never as stable as charge +1, except in Ga-rich films with no In.", "r²SCAN": 0.02, "LAK": 0.09, "HSE06": -0.01}, {"member": "cell 2, site 134, O 138 (Zn2)", "note": "Its form is shallow in r²SCAN, and may ionise in a larger cell. Its form lies over another that a wider search found at its site. Its form is of a sort that in HSE06 is almost never as stable as charge +1, except in Ga-rich films with no In.", "r²SCAN": 0.47, "LAK": 0.61, "HSE06": 0.45}, {"member": "cell 2, site 95, O 146 (GaZn2)", "note": "Its form is shallow in r²SCAN, and may ionise in a larger cell. Its form is of a sort that in HSE06 is almost never as stable as charge +1, except in Ga-rich films with no In.", "r²SCAN": 0.31, "LAK": 0.38, "HSE06": 0.28}, {"member": "cell 3, site 113, O 139 (GaZn2)", "note": "Its form is of a sort that in HSE06 is almost never as stable as charge +1, except in Ga-rich films with no In.", "r²SCAN": 1.48, "LAK": 1.58, "HSE06": 1.51}, {"member": "cell 3, site 124, O 124 (GaZn)", "note": "Its form is shallow in r²SCAN, and may ionise in a larger cell. Its form is of a sort that in HSE06 is almost never as stable as charge +1, except in Ga-rich films with no In.", "r²SCAN": 1.17, "LAK": 1.32, "HSE06": 1.17}, {"member": "cell 3, site 128, O 117 (GaZn2)", "note": "Its form leaves a lasting rearrangement of the film. Its form is of a sort that in HSE06 is almost never as stable as charge +1, except in Ga-rich films with no In. Its form relaxes to another structure in HSE06.", "r²SCAN": 1.36, "LAK": 1.46, "HSE06": 1.36}, {"member": "cell 3, site 96, O 127 (Zn3)", "note": "Its form leaves a lasting rearrangement of the film. Its form lies over another that a wider search found at its site. Its form is of a sort that in HSE06 is almost never as stable as charge +1, except in Ga-rich films with no In.", "r²SCAN": 0.62, "LAK": 0.75, "HSE06": 0.62}, {"member": "cell 3, site 96, from a search of the whole cell, O 98 (GaZn2)", "note": "Its form leaves a lasting rearrangement of the film. Its form is of a sort that in HSE06 is almost never as stable as charge +1, except in Ga-rich films with no In.", "r²SCAN": 1.52, "LAK": 1.65, "HSE06": 1.56}, {"member": "cell 4, site 104, O 93 (Zn3)", "note": "Its form leaves a lasting rearrangement of the film. Its form is of a sort that in HSE06 is almost never as stable as charge +1, except in Ga-rich films with no In.", "r²SCAN": 0.98, "LAK": 1.08, "HSE06": 1.0}, {"member": "cell 4, site 120, O 149 (Zn3)", "note": "Its form leaves a lasting rearrangement of the film. Its form lies over another that a wider search found at its site. Its form is of a sort that in HSE06 is almost never as stable as charge +1, except in Ga-rich films with no In.", "r²SCAN": 0.49, "LAK": 0.58, "HSE06": 0.51}, {"member": "cell 4, site 120, from a search of the whole cell, O 149 (Zn3)", "note": "Its form leaves a lasting rearrangement of the film. Its form is of a sort that in HSE06 is almost never as stable as charge +1, except in Ga-rich films with no In.", "r²SCAN": 0.73, "LAK": 0.81, "HSE06": 0.74}, {"member": "cell 4, site 152, O 127 (Zn3)", "note": "Its form is shallow in r²SCAN, and may ionise in a larger cell. Its form leaves a lasting rearrangement of the film. Its form is of a sort that in HSE06 is almost never as stable as charge +1, except in Ga-rich films with no In.", "r²SCAN": 1.37, "LAK": 1.46, "HSE06": 1.38}, {"member": "cell 4, site 75, O 87 (Ga2)", "note": "Its form is of a sort that in HSE06 is almost never as stable as charge +1, except in Ga-rich films with no In.", "LAK": 0.8}, {"member": "cell 5, site 113, O 134 (GaZn2)", "note": "Its form leaves a lasting rearrangement of the film. Its form lies over another that a wider search found at its site. Its form is of a sort that in HSE06 is almost never as stable as charge +1, except in Ga-rich films with no In.", "r²SCAN": 2.36, "LAK": 2.47, "HSE06": 2.43}, {"member": "cell 5, site 116, O 131 (GaZn)", "note": "Its form is of a sort that in HSE06 is almost never as stable as charge +1, except in Ga-rich films with no In.", "r²SCAN": 1.15, "LAK": 1.27, "HSE06": 1.15}, {"member": "cell 5, site 126, O 127 (Zn3)", "note": "Its form is shallow in r²SCAN, and may ionise in a larger cell. Its form leaves a lasting rearrangement of the film. Its form is of a sort that in HSE06 is almost never as stable as charge +1, except in Ga-rich films with no In.", "r²SCAN": 0.88, "LAK": 0.98, "HSE06": 0.86}, {"member": "cell 5, site 138, O 112 (Zn2)", "note": "Its form lies over another that a wider search found at its site. Its form is of a sort that in HSE06 is almost never as stable as charge +1, except in Ga-rich films with no In.", "r²SCAN": 0.07, "LAK": 0.16, "HSE06": 0.02}, {"note": "Its form leaves a lasting rearrangement of the film. Its form is of a sort that in HSE06 is almost never as stable as charge +1, except in Ga-rich films with no In.", "LAK": 0.8, "HSE06": 0.64}, {"note": "Its form leaves a lasting rearrangement of the film. Its form lies over another that a wider search found at its site. Its form is of a sort that in HSE06 is almost never as stable as charge +1, except in Ga-rich films with no In."}, {"member": "cell 6, site 73, O 148 (GaZn2)", "note": "Its form lies over another that a wider search found at its site. Its form is of a sort that in HSE06 is almost never as stable as charge +1, except in Ga-rich films with no In.", "r²SCAN": 1.87, "LAK": 1.96, "HSE06": 1.87}, {"member": "cell 6, site 73, from a search of the whole cell, O 148 (GaZn2)", "note": "Its form leaves a lasting rearrangement of the film. Its form is of a sort that in HSE06 is almost never as stable as charge +1, except in Ga-rich films with no In.", "r²SCAN": 1.0, "HSE06": 0.98}, {"member": "cell 6, site 99, O 130 (GaZn2)", "note": "Its form is shallow in r²SCAN, and may ionise in a larger cell. Its form is of a sort that in HSE06 is almost never as stable as charge +1, except in Ga-rich films with no In.", "r²SCAN": 0.95, "LAK": 1.03, "HSE06": 0.89}, {"member": "cell 7, site 107, O 93 (Zn2)", "note": "Its form leaves a lasting rearrangement of the film. Its form is of a sort that in HSE06 is almost never as stable as charge +1, except in Ga-rich films with no In.", "r²SCAN": 0.25, "LAK": 0.41}, {"member": "cell 7, site 122, O 109 (GaZn)", "note": "Its form lies over another that a wider search found at its site. Its form is of a sort that in HSE06 is almost never as stable as charge +1, except in Ga-rich films with no In.", "r²SCAN": 1.43, "LAK": 1.58, "HSE06": 1.44}, {"member": "cell 7, site 122, from a search of the whole cell, O 148 (GaZn2)", "note": "Its form leaves a lasting rearrangement of the film. Its form is of a sort that in HSE06 is almost never as stable as charge +1, except in Ga-rich films with no In.", "r²SCAN": 1.34, "LAK": 1.5, "HSE06": 1.36}, {"member": "cell 7, site 137, O 77 (Zn2)", "note": "Its form leaves a lasting rearrangement of the film. Its form lies over another that a wider search found at its site. Its form is of a sort that in HSE06 is almost never as stable as charge +1, except in Ga-rich films with no In.", "r²SCAN": 0.86, "LAK": 1.0}, {"member": "cell 7, site 140, O 113 (Ga2)", "note": "Its form is shallow in r²SCAN, and may ionise in a larger cell. Its form leaves a lasting rearrangement of the film. Its form is of a sort that in HSE06 is almost never as stable as charge +1, except in Ga-rich films with no In.", "r²SCAN": 1.87, "LAK": 2.01, "HSE06": 1.92}]}, {"quantity": "the O 1s shift of the most changed O within 4 Å at charge −1, with the hole, in eV", "methods_and_checks": ["Plane-wave PAW DFT in VASP 6.6.1, with the potentials In_d, Ga_d_GW, Zn, O and H, at 450 eV, in a periodic amorphous cell of about 72 metal atoms, made self-consistent at the one k-point (¼, ¼, ¼). Each run begins with a rough one in PBEsol, which in a charged cell gives a BRMIX warning, as it starts from neutral atoms. Every run is a single point at a structure that r²SCAN relaxed in our DFT code, in a cell that a learned potential had quenched. A defect's structure is a minimum from a search about one site. It needn't be the lowest there, nor its charge the stable one. The cell has one defect for about 100 O, and a uniform background cancels any charge. Its O are matched to the perfect film's by the least movement, which also names any vacant site, and a distance from the defect is from the nearest of that site and its H. r²SCAN and LAK are meta-GGAs, and HSE06 is a screened hybrid. A shift is a core electron's binding energy, as XPS sees it, less its element's mean in the perfect cell. An initial-state shift has no hole, and is that of the depth of r²SCAN's 1s level, for the metals too. A shift with the hole comes from the cost in total energy of taking an electron from one atom's O 1s, In 3d, Ga 2p or Zn 2p shell and out of the cell, while the valence electrons relax, without spin, and the atoms and the other core electrons are held. That cost less the 1s level's depth is set against its mean over eight O, or two atoms of that metal, drawn at random from the perfect cell, and the difference is added to the initial-state shift. A defect's cell is aligned with the perfect one on the levels of the half of the atoms that lie furthest from the defect. The atoms described are any hydroxyl's O, the nearest metal to any H on metal and, where electrons are trapped, the nearby metal or pair of metals whose spheres gain most s electrons in r²SCAN. Beside an H, those must also match the metals that hold the electrons in our DFT code. If that leaves no O or no metal, the most changed one is added, which is that within 4 Å whose 1s level the defect moves most, up or down. In, Ga and Zn count as bonded to O within 2.65, 2.35 and 2.5 Å, and to H within 2.45, 2.2 and 2.25, and H to O within 1.3. An initial-state shift can have the wrong sign beside a defect: in our first 450 or so defects, r²SCAN's hole added 0.4 to 1.0 eV at a hydroxyl, and took 0.3 to 1.0 eV from a metal with trapped electrons, 0.2 ± 0.1 from a hydride's metal and 0.1 ± 0.2 from an O beside a vacancy. Beside a charged defect that was alone, with no free carriers, the shifts would be roughly 0.2 eV higher for each positive charge and lower for each negative one, which can be 100% of them, and that isn't added. The few drawn atoms leave the zero of the shifts with a hole unsure by about 0.04 eV, or 8% of a shift of 0.5 eV. In five defects' cells, a cutoff of 600 eV or four k-points moved r²SCAN's shifts by at most 0.01 eV, or 2% of their mean size. Between gases, such shifts were within about 5% of those of PySCF with all electrons, though each metal had only two or three gases. No larger cell was tried, and no second code has repeated a film. Against hydroxyls' measured O 1s shifts in eight crystalline hydroxides and oxyhydroxides, r²SCAN's were 14% (0.16 eV) off on average, mostly too small, which passes our bar of 25%. LAK's and HSE06's were 12% off. In amorphous InGaZnO₄, ZnGa₂O₄ and ZnAl₂O₄, seven separations of O 1s from a metal's line, less the same in that metal's own oxide, were 92% (0.23 eV) off in r²SCAN, which misses that bar, though the sources themselves scatter by 0.1 to 0.3 eV. The shifts of metal–metal bonds in GaSe and InSe had the right sign and were 33% too small, but are too few for a test. No shift at a vacancy or a hydride was checked."], "members": [{"member": "cell 1, site 108, O 148 (Ga2Zn2)", "note": "Its form is of a sort that usually isn't the lowest at this charge.", "r²SCAN": -0.02, "LAK": -0.01, "HSE06": -0.02}, {"member": "cell 1, site 117, O 89 (GaZn3)", "note": "Its form is of a sort that usually isn't the lowest at this charge.", "r²SCAN": -0.04, "LAK": -0.04, "HSE06": -0.04}, {"member": "cell 1, site 123, O 136 (Ga2Zn)", "note": "Its form is of a sort that usually isn't the lowest at this charge.", "r²SCAN": 0.04, "LAK": 0.07, "HSE06": 0.04}, {"member": "cell 1, site 154, O 126 (GaZn2)", "note": "Its form leaves a lasting rearrangement of the film. Its form is of a sort that usually isn't the lowest at this charge.", "LAK": 0.13}, {"member": "cell 2, site 108, O 94 (GaZn2)", "note": "Its form leaves a lasting rearrangement of the film. Its form is of a sort that usually isn't the lowest at this charge."}, {"member": "cell 2, site 131, O 98 (Ga2Zn)", "note": "Its form is of a sort that usually isn't the lowest at this charge.", "LAK": -0.1, "HSE06": -0.11}, {"member": "cell 2, site 134, O 113 (GaZn2)", "note": "Its form is of a sort that usually isn't the lowest at this charge.", "r²SCAN": -0.18, "LAK": -0.18, "HSE06": -0.18}, {"member": "cell 2, site 95, O 123 (Zn4)", "note": "Its form is of a sort that usually isn't the lowest at this charge.", "r²SCAN": -0.69, "LAK": -0.74, "HSE06": -0.74}, {"member": "cell 3, site 113, O 140 (Zn4)", "note": "Its form is of a sort that usually isn't the lowest at this charge.", "r²SCAN": -1.24, "LAK": -1.31, "HSE06": -1.29}, {"member": "cell 3, site 124, O 124 (Ga2Zn)", "note": "Its form leaves a lasting rearrangement of the film. Its form is of a sort that usually isn't the lowest at this charge.", "r²SCAN": -0.89, "LAK": -0.87, "HSE06": -0.91}, {"member": "cell 3, site 128, O 120 (Ga2Zn)", "note": "Its form leaves a lasting rearrangement of the film. Its form is of a sort that usually isn't the lowest at this charge.", "r²SCAN": -0.16, "LAK": -0.16, "HSE06": -0.16}, {"member": "cell 3, site 96, O 84 (GaZn2)", "note": "Its form leaves a lasting rearrangement of the film. Its form is of a sort that usually isn't the lowest at this charge.", "r²SCAN": -0.58, "LAK": -0.58, "HSE06": -0.6}, {"member": "cell 4, site 104, O 125 (Zn4)", "note": "Its form leaves a lasting rearrangement of the film. Its form is of a sort that usually isn't the lowest at this charge.", "r²SCAN": -0.33, "HSE06": -0.35}, {"member": "cell 4, site 120, O 137 (GaZn2)", "note": "Its form is of a sort that usually isn't the lowest at this charge.", "r²SCAN": -0.86, "LAK": -0.86}, {"member": "cell 4, site 152, O 110 (GaZn2)", "note": "Its form leaves a lasting rearrangement of the film. Its form is of a sort that usually isn't the lowest at this charge.", "r²SCAN": -0.58, "LAK": -0.61, "HSE06": -0.59}, {"member": "cell 4, site 75, O 75 (Ga3)", "note": "Its form leaves a lasting rearrangement of the film. Its form lies over another that a wider search found at its site. Its form is of a sort that usually isn't the lowest at this charge.", "r²SCAN": 0.56, "LAK": 0.6, "HSE06": 0.62}, {"member": "cell 4, site 75, from a later search, O 72 (GaZn3)", "note": "Its form is of a sort that usually isn't the lowest at this charge.", "LAK": -0.35}, {"member": "cell 5, site 113, O 102 (Ga2Zn2)", "note": "Its form leaves a lasting rearrangement of the film. Its form is of a sort that usually isn't the lowest at this charge.", "r²SCAN": 0.3, "LAK": 0.29, "HSE06": 0.3}, {"member": "cell 5, site 116, O 143 (GaZn3)", "note": "Its form is of a sort that usually isn't the lowest at this charge.", "r²SCAN": -0.17, "HSE06": -0.18}, {"member": "cell 5, site 126, O 132 (Ga2Zn)", "note": "Its form is of a sort that usually isn't the lowest at this charge.", "r²SCAN": -0.23, "LAK": -0.24, "HSE06": -0.25}, {"member": "cell 5, site 138, O 138 (GaZn3)", "note": "Its form is of a sort that usually isn't the lowest at this charge.", "LAK": -0.23, "HSE06": -0.23}, {"note": "Its form leaves a lasting rearrangement of the film. Its form is of a sort that usually isn't the lowest at this charge.", "r²SCAN": -1.0, "LAK": -1.01, "HSE06": -1.06}, {"note": "Its form is of a sort that usually isn't the lowest at this charge.", "r²SCAN": -1.01, "LAK": -1.04}, {"member": "cell 6, site 73, O 88 (Ga2Zn)", "note": "Its form is of a sort that usually isn't the lowest at this charge.", "r²SCAN": 0.07, "LAK": 0.1, "HSE06": 0.08}, {"member": "cell 6, site 99, O 142 (GaZn2)", "note": "Its form leaves a lasting rearrangement of the film. Its form is of a sort that usually isn't the lowest at this charge.", "r²SCAN": -0.4, "LAK": -0.37, "HSE06": -0.4}, {"note": "Its form leaves a lasting rearrangement of the film. Its form is of a sort that usually isn't the lowest at this charge.", "LAK": -0.13, "HSE06": -0.14}, {"member": "cell 7, site 122, O 142 (GaZn2)", "note": "Its form leaves a lasting rearrangement of the film. Its form is of a sort that usually isn't the lowest at this charge.", "r²SCAN": -0.44, "LAK": -0.45, "HSE06": -0.48}, {"member": "cell 7, site 137, O 153 (GaZn3)", "note": "Its form is of a sort that usually isn't the lowest at this charge.", "r²SCAN": 0.24, "LAK": 0.25, "HSE06": 0.25}, {"member": "cell 7, site 140, O 79 (GaZn3)", "note": "Its form is of a sort that usually isn't the lowest at this charge.", "r²SCAN": -0.01, "LAK": 0.0, "HSE06": -0.02}]}, {"quantity": "the O 1s shift of a hydroxyl's O at charge +1, with the hole, in eV", "methods_and_checks": ["Plane-wave PAW DFT in VASP 6.6.1, with the potentials In_d, Ga_d_GW, Zn, O and H, at 450 eV, in a periodic amorphous cell of about 72 metal atoms, made self-consistent at the one k-point (¼, ¼, ¼). Each run begins with a rough one in PBEsol, which in a charged cell gives a BRMIX warning, as it starts from neutral atoms. Every run is a single point at a structure that r²SCAN relaxed in our DFT code, in a cell that a learned potential had quenched. A defect's structure is a minimum from a search about one site. It needn't be the lowest there, nor its charge the stable one. The cell has one defect for about 100 O, and a uniform background cancels any charge. Its O are matched to the perfect film's by the least movement, which also names any vacant site, and a distance from the defect is from the nearest of that site and its H. r²SCAN and LAK are meta-GGAs, and HSE06 is a screened hybrid. A shift is a core electron's binding energy, as XPS sees it, less its element's mean in the perfect cell. An initial-state shift has no hole, and is that of the depth of r²SCAN's 1s level, for the metals too. A shift with the hole comes from the cost in total energy of taking an electron from one atom's O 1s, In 3d, Ga 2p or Zn 2p shell and out of the cell, while the valence electrons relax, without spin, and the atoms and the other core electrons are held. That cost less the 1s level's depth is set against its mean over eight O, or two atoms of that metal, drawn at random from the perfect cell, and the difference is added to the initial-state shift. A defect's cell is aligned with the perfect one on the levels of the half of the atoms that lie furthest from the defect. The atoms described are any hydroxyl's O, the nearest metal to any H on metal and, where electrons are trapped, the nearby metal or pair of metals whose spheres gain most s electrons in r²SCAN. Beside an H, those must also match the metals that hold the electrons in our DFT code. If that leaves no O or no metal, the most changed one is added, which is that within 4 Å whose 1s level the defect moves most, up or down. In, Ga and Zn count as bonded to O within 2.65, 2.35 and 2.5 Å, and to H within 2.45, 2.2 and 2.25, and H to O within 1.3. An initial-state shift can have the wrong sign beside a defect: in our first 450 or so defects, r²SCAN's hole added 0.4 to 1.0 eV at a hydroxyl, and took 0.3 to 1.0 eV from a metal with trapped electrons, 0.2 ± 0.1 from a hydride's metal and 0.1 ± 0.2 from an O beside a vacancy. Beside a charged defect that was alone, with no free carriers, the shifts would be roughly 0.2 eV higher for each positive charge and lower for each negative one, which can be 100% of them, and that isn't added. The few drawn atoms leave the zero of the shifts with a hole unsure by about 0.04 eV, or 8% of a shift of 0.5 eV. In five defects' cells, a cutoff of 600 eV or four k-points moved r²SCAN's shifts by at most 0.01 eV, or 2% of their mean size. Between gases, such shifts were within about 5% of those of PySCF with all electrons, though each metal had only two or three gases. No larger cell was tried, and no second code has repeated a film. Against hydroxyls' measured O 1s shifts in eight crystalline hydroxides and oxyhydroxides, r²SCAN's were 14% (0.16 eV) off on average, mostly too small, which passes our bar of 25%. LAK's and HSE06's were 12% off. In amorphous InGaZnO₄, ZnGa₂O₄ and ZnAl₂O₄, seven separations of O 1s from a metal's line, less the same in that metal's own oxide, were 92% (0.23 eV) off in r²SCAN, which misses that bar, though the sources themselves scatter by 0.1 to 0.3 eV. The shifts of metal–metal bonds in GaSe and InSe had the right sign and were 33% too small, but are too few for a test. No shift at a vacancy or a hydride was checked."], "members": [{"member": "cell 1, site 108, O 80 (Zn3)", "r²SCAN": 1.73, "LAK": 1.87, "HSE06": 1.74}, {"member": "cell 1, site 117, O 99 (GaZn)", "note": "Its form leaves a lasting rearrangement of the film.", "r²SCAN": 1.12, "LAK": 1.24}, {"member": "cell 1, site 123, O 86 (Zn3)", "note": "Its form leaves a lasting rearrangement of the film.", "r²SCAN": 1.02, "LAK": 1.16, "HSE06": 1.05}, {"member": "cell 1, site 154, O 79 (Zn3)", "r²SCAN": 1.64, "LAK": 1.78, "HSE06": 1.7}, {"member": "cell 2, site 108, O 88 (GaZn)", "note": "Its form leaves a lasting rearrangement of the film. Its form lies over another that a wider search found at its site.", "r²SCAN": 1.53, "LAK": 1.69, "HSE06": 1.57}, {"member": "cell 2, site 131, O 122 (GaZn2)", "note": "Its form leaves a lasting rearrangement of the film.", "r²SCAN": 1.9, "LAK": 2.02, "HSE06": 1.94}, {"member": "cell 2, site 134, O 138 (Zn2)", "note": "Its form leaves a lasting rearrangement of the film.", "r²SCAN": 0.58, "LAK": 0.73, "HSE06": 0.56}, {"member": "cell 2, site 95, O 95 (GaZn2)", "r²SCAN": 2.35, "LAK": 2.51, "HSE06": 2.43}, {"member": "cell 3, site 113, O 119 (Zn3)", "r²SCAN": 1.62, "LAK": 1.75, "HSE06": 1.67}, {"member": "cell 3, site 124, O 125 (Ga2Zn)", "note": "Its form leaves a lasting rearrangement of the film.", "r²SCAN": 1.36, "LAK": 1.5, "HSE06": 1.39}, {"member": "cell 3, site 128, O 117 (GaZn2)", "r²SCAN": 1.82, "LAK": 1.93, "HSE06": 1.84}, {"member": "cell 3, site 96, O 89 (GaZn2)"}, {"member": "cell 4, site 104, O 123 (GaZn)", "note": "Its form leaves a lasting rearrangement of the film.", "r²SCAN": 0.98, "LAK": 1.12, "HSE06": 1.03}, {"member": "cell 4, site 120, O 137 (Zn3)", "note": "Its form leaves a lasting rearrangement of the film.", "r²SCAN": 1.18, "LAK": 1.3, "HSE06": 1.22}, {"member": "cell 4, site 152, O 126 (Zn2)", "r²SCAN": 0.57, "LAK": 0.71, "HSE06": 0.57}, {"member": "cell 4, site 75, O 124 (GaZn)", "note": "Its form leaves a lasting rearrangement of the film.", "r²SCAN": 1.36, "LAK": 1.52, "HSE06": 1.42}, {"member": "cell 5, site 113, O 105 (GaZn2)", "r²SCAN": 1.1, "HSE06": 1.12}, {"member": "cell 5, site 116, O 131 (Ga2Zn)", "note": "Its form leaves a lasting rearrangement of the film.", "r²SCAN": 1.73, "LAK": 1.82, "HSE06": 1.76}, {"member": "cell 5, site 126, O 108 (Zn3)", "note": "Its form leaves a lasting rearrangement of the film.", "r²SCAN": 0.94, "LAK": 1.05, "HSE06": 0.94}, {"member": "cell 5, site 138, O 130 (Zn3)", "r²SCAN": 2.31, "LAK": 2.43, "HSE06": 2.37}, {"member": "cell 6, site 126, O 126 (GaZn2)", "r²SCAN": 1.08, "LAK": 1.18, "HSE06": 1.1}, {"r²SCAN": 1.27, "LAK": 1.37, "HSE06": 1.29}, {"member": "cell 6, site 73, O 100 (GaZn)", "r²SCAN": 0.97, "LAK": 1.09, "HSE06": 0.97}, {"member": "cell 6, site 99, O 95 (GaZn)", "note": "Its form leaves a lasting rearrangement of the film.", "r²SCAN": 1.19, "LAK": 1.36, "HSE06": 1.22}, {"note": "Its form leaves a lasting rearrangement of the film.", "r²SCAN": 0.84, "LAK": 0.97, "HSE06": 0.84}, {"member": "cell 7, site 122, O 129 (Zn3)", "r²SCAN": 1.77, "LAK": 1.89, "HSE06": 1.8}, {"member": "cell 7, site 140, O 89 (Zn3)", "note": "Its form leaves a lasting rearrangement of the film.", "r²SCAN": 0.8, "LAK": 0.9, "HSE06": 0.77}]}, {"quantity": "the Zn 2p shift of the most changed metal within 4 Å at charge +1, with the hole, in eV", "methods_and_checks": ["Plane-wave PAW DFT in VASP 6.6.1, with the potentials In_d, Ga_d_GW, Zn, O and H, at 450 eV, in a periodic amorphous cell of about 72 metal atoms, made self-consistent at the one k-point (¼, ¼, ¼). Each run begins with a rough one in PBEsol, which in a charged cell gives a BRMIX warning, as it starts from neutral atoms. Every run is a single point at a structure that r²SCAN relaxed in our DFT code, in a cell that a learned potential had quenched. A defect's structure is a minimum from a search about one site. It needn't be the lowest there, nor its charge the stable one. The cell has one defect for about 100 O, and a uniform background cancels any charge. Its O are matched to the perfect film's by the least movement, which also names any vacant site, and a distance from the defect is from the nearest of that site and its H. r²SCAN and LAK are meta-GGAs, and HSE06 is a screened hybrid. A shift is a core electron's binding energy, as XPS sees it, less its element's mean in the perfect cell. An initial-state shift has no hole, and is that of the depth of r²SCAN's 1s level, for the metals too. A shift with the hole comes from the cost in total energy of taking an electron from one atom's O 1s, In 3d, Ga 2p or Zn 2p shell and out of the cell, while the valence electrons relax, without spin, and the atoms and the other core electrons are held. That cost less the 1s level's depth is set against its mean over eight O, or two atoms of that metal, drawn at random from the perfect cell, and the difference is added to the initial-state shift. A defect's cell is aligned with the perfect one on the levels of the half of the atoms that lie furthest from the defect. The atoms described are any hydroxyl's O, the nearest metal to any H on metal and, where electrons are trapped, the nearby metal or pair of metals whose spheres gain most s electrons in r²SCAN. Beside an H, those must also match the metals that hold the electrons in our DFT code. If that leaves no O or no metal, the most changed one is added, which is that within 4 Å whose 1s level the defect moves most, up or down. In, Ga and Zn count as bonded to O within 2.65, 2.35 and 2.5 Å, and to H within 2.45, 2.2 and 2.25, and H to O within 1.3. An initial-state shift can have the wrong sign beside a defect: in our first 450 or so defects, r²SCAN's hole added 0.4 to 1.0 eV at a hydroxyl, and took 0.3 to 1.0 eV from a metal with trapped electrons, 0.2 ± 0.1 from a hydride's metal and 0.1 ± 0.2 from an O beside a vacancy. Beside a charged defect that was alone, with no free carriers, the shifts would be roughly 0.2 eV higher for each positive charge and lower for each negative one, which can be 100% of them, and that isn't added. The few drawn atoms leave the zero of the shifts with a hole unsure by about 0.04 eV, or 8% of a shift of 0.5 eV. In five defects' cells, a cutoff of 600 eV or four k-points moved r²SCAN's shifts by at most 0.01 eV, or 2% of their mean size. Between gases, such shifts were within about 5% of those of PySCF with all electrons, though each metal had only two or three gases. No larger cell was tried, and no second code has repeated a film. Against hydroxyls' measured O 1s shifts in eight crystalline hydroxides and oxyhydroxides, r²SCAN's were 14% (0.16 eV) off on average, mostly too small, which passes our bar of 25%. LAK's and HSE06's were 12% off. In amorphous InGaZnO₄, ZnGa₂O₄ and ZnAl₂O₄, seven separations of O 1s from a metal's line, less the same in that metal's own oxide, were 92% (0.23 eV) off in r²SCAN, which misses that bar, though the sources themselves scatter by 0.1 to 0.3 eV. The shifts of metal–metal bonds in GaSe and InSe had the right sign and were 33% too small, but are too few for a test. No shift at a vacancy or a hydride was checked."], "members": [{"member": "cell 1, site 108, Zn 36 (4 O)", "LAK": 0.73, "HSE06": 0.69}, {"member": "cell 1, site 117, Zn 55 (3 O)", "note": "Its form leaves a lasting rearrangement of the film.", "r²SCAN": 1.06, "HSE06": 1.12}, {"member": "cell 1, site 154, Zn 28 (4 O)", "r²SCAN": 0.79, "LAK": 0.81, "HSE06": 0.81}, {"member": "cell 3, site 113, Zn 30 (4 O)", "r²SCAN": 0.24, "LAK": 0.27, "HSE06": 0.29}, {"member": "cell 3, site 124, Zn 68 (4 O)", "note": "Its form leaves a lasting rearrangement of the film.", "r²SCAN": -0.17, "LAK": -0.14, "HSE06": -0.17}, {"member": "cell 3, site 96, Zn 64 (5 O)", "r²SCAN": 0.1, "HSE06": 0.1}, {"member": "cell 4, site 120, Zn 69 (4 O)", "note": "Its form leaves a lasting rearrangement of the film.", "r²SCAN": 0.23, "LAK": 0.24, "HSE06": 0.26}, {"member": "cell 4, site 75, Zn 27 (4 O)", "note": "Its form leaves a lasting rearrangement of the film.", "r²SCAN": -0.16, "LAK": -0.16, "HSE06": -0.16}, {"member": "cell 5, site 116, Zn 54 (4 O)", "note": "Its form leaves a lasting rearrangement of the film.", "LAK": -0.2, "HSE06": -0.23}, {"member": "cell 5, site 126, Zn 68 (4 O)", "note": "Its form leaves a lasting rearrangement of the film.", "LAK": 0.55, "HSE06": 0.47}, {"member": "cell 5, site 138, Zn 38 (4 O)", "r²SCAN": 0.55, "LAK": 0.58, "HSE06": 0.57}, {"member": "cell 6, site 126, Zn 62 (4 O)", "LAK": 0.18}, {"LAK": 0.08, "HSE06": 0.13}, {"member": "cell 6, site 73, Zn 46 (4 O)", "r²SCAN": 0.31, "LAK": 0.29, "HSE06": 0.3}, {"member": "cell 6, site 99, Zn 41 (4 O)", "note": "Its form leaves a lasting rearrangement of the film.", "r²SCAN": 0.01, "LAK": 0.0, "HSE06": -0.01}, {"member": "cell 7, site 122, Zn 60 (4 O)", "r²SCAN": 0.6, "LAK": 0.61, "HSE06": 0.62}, {"member": "cell 7, site 140, Zn 25 (4 O)", "note": "Its form leaves a lasting rearrangement of the film.", "r²SCAN": -0.37, "LAK": -0.41, "HSE06": -0.41}]}, {"quantity": "the Zn 2p shift of a metal with a share of the trapped electrons at charge −1 (with two electrons trapped on metals), with the hole, in eV", "methods_and_checks": ["Plane-wave PAW DFT in VASP 6.6.1, with the potentials In_d, Ga_d_GW, Zn, O and H, at 450 eV, in a periodic amorphous cell of about 72 metal atoms, made self-consistent at the one k-point (¼, ¼, ¼). Each run begins with a rough one in PBEsol, which in a charged cell gives a BRMIX warning, as it starts from neutral atoms. Every run is a single point at a structure that r²SCAN relaxed in our DFT code, in a cell that a learned potential had quenched. A defect's structure is a minimum from a search about one site. It needn't be the lowest there, nor its charge the stable one. The cell has one defect for about 100 O, and a uniform background cancels any charge. Its O are matched to the perfect film's by the least movement, which also names any vacant site, and a distance from the defect is from the nearest of that site and its H. r²SCAN and LAK are meta-GGAs, and HSE06 is a screened hybrid. A shift is a core electron's binding energy, as XPS sees it, less its element's mean in the perfect cell. An initial-state shift has no hole, and is that of the depth of r²SCAN's 1s level, for the metals too. A shift with the hole comes from the cost in total energy of taking an electron from one atom's O 1s, In 3d, Ga 2p or Zn 2p shell and out of the cell, while the valence electrons relax, without spin, and the atoms and the other core electrons are held. That cost less the 1s level's depth is set against its mean over eight O, or two atoms of that metal, drawn at random from the perfect cell, and the difference is added to the initial-state shift. A defect's cell is aligned with the perfect one on the levels of the half of the atoms that lie furthest from the defect. The atoms described are any hydroxyl's O, the nearest metal to any H on metal and, where electrons are trapped, the nearby metal or pair of metals whose spheres gain most s electrons in r²SCAN. Beside an H, those must also match the metals that hold the electrons in our DFT code. If that leaves no O or no metal, the most changed one is added, which is that within 4 Å whose 1s level the defect moves most, up or down. In, Ga and Zn count as bonded to O within 2.65, 2.35 and 2.5 Å, and to H within 2.45, 2.2 and 2.25, and H to O within 1.3. An initial-state shift can have the wrong sign beside a defect: in our first 450 or so defects, r²SCAN's hole added 0.4 to 1.0 eV at a hydroxyl, and took 0.3 to 1.0 eV from a metal with trapped electrons, 0.2 ± 0.1 from a hydride's metal and 0.1 ± 0.2 from an O beside a vacancy. Beside a charged defect that was alone, with no free carriers, the shifts would be roughly 0.2 eV higher for each positive charge and lower for each negative one, which can be 100% of them, and that isn't added. The few drawn atoms leave the zero of the shifts with a hole unsure by about 0.04 eV, or 8% of a shift of 0.5 eV. In five defects' cells, a cutoff of 600 eV or four k-points moved r²SCAN's shifts by at most 0.01 eV, or 2% of their mean size. Between gases, such shifts were within about 5% of those of PySCF with all electrons, though each metal had only two or three gases. No larger cell was tried, and no second code has repeated a film. Against hydroxyls' measured O 1s shifts in eight crystalline hydroxides and oxyhydroxides, r²SCAN's were 14% (0.16 eV) off on average, mostly too small, which passes our bar of 25%. LAK's and HSE06's were 12% off. In amorphous InGaZnO₄, ZnGa₂O₄ and ZnAl₂O₄, seven separations of O 1s from a metal's line, less the same in that metal's own oxide, were 92% (0.23 eV) off in r²SCAN, which misses that bar, though the sources themselves scatter by 0.1 to 0.3 eV. The shifts of metal–metal bonds in GaSe and InSe had the right sign and were 33% too small, but are too few for a test. No shift at a vacancy or a hydride was checked."], "members": [{"member": "cell 1, site 108, Zn 41 (3 O)", "note": "Its form is of a sort that in HSE06 is almost never as stable as charge +1, except in Ga-rich films with no In.", "LAK": -0.48, "HSE06": -0.56}, {"member": "cell 1, site 117, Zn 55 (2 O)", "note": "Its form is of a sort that in HSE06 is almost never as stable as charge +1, except in Ga-rich films with no In.", "r²SCAN": 0.2, "LAK": 0.2, "HSE06": 0.11}, {"member": "cell 1, site 117, Zn 70 (3 O)", "note": "Its form is of a sort that in HSE06 is almost never as stable as charge +1, except in Ga-rich films with no In.", "r²SCAN": -0.14, "LAK": -0.17, "HSE06": -0.24}, {"member": "cell 1, site 123, Zn 41 (3 O)", "note": "Its form is of a sort that in HSE06 is almost never as stable as charge +1, except in Ga-rich films with no In.", "r²SCAN": -0.3}, {"member": "cell 1, site 154, Zn 41 (3 O)", "note": "Its form is of a sort that in HSE06 is almost never as stable as charge +1, except in Ga-rich films with no In.", "r²SCAN": -0.36, "HSE06": -0.49}, {"member": "cell 2, site 108, Zn 68 (3 O)", "note": "Its form leaves a lasting rearrangement of the film. Its form is of a sort that in HSE06 is almost never as stable as charge +1, except in Ga-rich films with no In.", "r²SCAN": -0.16, "LAK": -0.17, "HSE06": -0.25}, {"member": "cell 2, site 131, Zn 31 (3 O)", "note": "Its form lies over another that a wider search found at its site. Its form is of a sort that in HSE06 is almost never as stable as charge +1, except in Ga-rich films with no In.", "r²SCAN": -0.03, "LAK": -0.07, "HSE06": -0.07}, {"member": "cell 2, site 131, Zn 53 (3 O)", "note": "Its form lies over another that a wider search found at its site. Its form is of a sort that in HSE06 is almost never as stable as charge +1, except in Ga-rich films with no In.", "r²SCAN": 0.26, "HSE06": 0.27}, {"member": "cell 2, site 95, Zn 33 (4 O)", "note": "Its form is shallow in r²SCAN, and may ionise in a larger cell. Its form is of a sort that in HSE06 is almost never as stable as charge +1, except in Ga-rich films with no In.", "LAK": -0.47, "HSE06": -0.55}, {"member": "cell 3, site 113, Zn 60 (2 O)", "note": "Its form is of a sort that in HSE06 is almost never as stable as charge +1, except in Ga-rich films with no In.", "r²SCAN": 0.54, "LAK": 0.55, "HSE06": 0.52}, {"member": "cell 3, site 124, Zn 24 (3 O)", "note": "Its form is shallow in r²SCAN, and may ionise in a larger cell. Its form is of a sort that in HSE06 is almost never as stable as charge +1, except in Ga-rich films with no In.", "r²SCAN": -0.69, "LAK": -0.71, "HSE06": -0.84}, {"member": "cell 3, site 124, Zn 43 (3 O)", "note": "Its form is shallow in r²SCAN, and may ionise in a larger cell. Its form is of a sort that in HSE06 is almost never as stable as charge +1, except in Ga-rich films with no In.", "r²SCAN": -0.5, "LAK": -0.5, "HSE06": -0.63}, {"member": "cell 3, site 96, Zn 33 (3 O)", "note": "Its form leaves a lasting rearrangement of the film. Its form lies over another that a wider search found at its site. Its form is of a sort that in HSE06 is almost never as stable as charge +1, except in Ga-rich films with no In.", "r²SCAN": -0.45, "LAK": -0.48}, {"member": "cell 3, site 96, Zn 37 (3 O)", "note": "Its form leaves a lasting rearrangement of the film. Its form lies over another that a wider search found at its site. Its form is of a sort that in HSE06 is almost never as stable as charge +1, except in Ga-rich films with no In.", "HSE06": -0.39}, {"member": "cell 3, site 96, from a search of the whole cell, Zn 66 (3 O)", "note": "Its form leaves a lasting rearrangement of the film. Its form is of a sort that in HSE06 is almost never as stable as charge +1, except in Ga-rich films with no In.", "r²SCAN": -0.18, "LAK": -0.18, "HSE06": -0.25}, {"member": "cell 4, site 104, Zn 40 (2 O)", "note": "Its form leaves a lasting rearrangement of the film. Its form is of a sort that in HSE06 is almost never as stable as charge +1, except in Ga-rich films with no In.", "r²SCAN": 0.33, "LAK": 0.33, "HSE06": 0.3}, {"member": "cell 4, site 104, Zn 56 (3 O)", "note": "Its form leaves a lasting rearrangement of the film. Its form is of a sort that in HSE06 is almost never as stable as charge +1, except in Ga-rich films with no In.", "r²SCAN": 0.04, "LAK": 0.02, "HSE06": -0.02}, {"member": "cell 4, site 120, Zn 29 (3 O)", "note": "Its form leaves a lasting rearrangement of the film. Its form lies over another that a wider search found at its site. Its form is of a sort that in HSE06 is almost never as stable as charge +1, except in Ga-rich films with no In.", "r²SCAN": -0.44, "LAK": -0.49}, {"member": "cell 4, site 120, from a search of the whole cell, Zn 29 (3 O)", "note": "Its form leaves a lasting rearrangement of the film. Its form is of a sort that in HSE06 is almost never as stable as charge +1, except in Ga-rich films with no In.", "r²SCAN": -0.36, "LAK": -0.4}, {"member": "cell 4, site 152, Zn 68 (3 O)", "note": "Its form is shallow in r²SCAN, and may ionise in a larger cell. Its form leaves a lasting rearrangement of the film. Its form is of a sort that in HSE06 is almost never as stable as charge +1, except in Ga-rich films with no In.", "r²SCAN": -0.16, "HSE06": -0.27}, {"member": "cell 4, site 75, Zn 46 (3 O)", "note": "Its form is of a sort that in HSE06 is almost never as stable as charge +1, except in Ga-rich films with no In."}, {"member": "cell 5, site 113, Zn 36 (3 O)", "note": "Its form leaves a lasting rearrangement of the film. Its form lies over another that a wider search found at its site. Its form is of a sort that in HSE06 is almost never as stable as charge +1, except in Ga-rich films with no In.", "r²SCAN": -0.37, "LAK": -0.39, "HSE06": -0.49}, {"member": "cell 5, site 116, Zn 67 (2 O)", "note": "Its form is of a sort that in HSE06 is almost never as stable as charge +1, except in Ga-rich films with no In.", "r²SCAN": 0.28, "LAK": 0.27, "HSE06": 0.22}, {"member": "cell 5, site 126, Zn 25 (3 O)", "note": "Its form is shallow in r²SCAN, and may ionise in a larger cell. Its form leaves a lasting rearrangement of the film. Its form is of a sort that in HSE06 is almost never as stable as charge +1, except in Ga-rich films with no In.", "r²SCAN": -0.41, "HSE06": -0.55}, {"member": "cell 5, site 126, Zn 67 (3 O)", "note": "Its form is shallow in r²SCAN, and may ionise in a larger cell. Its form leaves a lasting rearrangement of the film. Its form is of a sort that in HSE06 is almost never as stable as charge +1, except in Ga-rich films with no In.", "LAK": -0.3}, {"member": "cell 5, site 138, Zn 47 (3 O)", "note": "Its form lies over another that a wider search found at its site. Its form is of a sort that in HSE06 is almost never as stable as charge +1, except in Ga-rich films with no In.", "LAK": -0.35}, {"member": "cell 6, site 126, Zn 26 (2 O)", "note": "Its form leaves a lasting rearrangement of the film. Its form is of a sort that in HSE06 is almost never as stable as charge +1, except in Ga-rich films with no In.", "r²SCAN": 0.56, "LAK": 0.54, "HSE06": 0.51}, {"member": "cell 6, site 126, Zn 68 (3 O)", "note": "Its form leaves a lasting rearrangement of the film. Its form is of a sort that in HSE06 is almost never as stable as charge +1, except in Ga-rich films with no In.", "LAK": -0.16, "HSE06": -0.2}, {"note": "Its form leaves a lasting rearrangement of the film. Its form lies over another that a wider search found at its site. Its form is of a sort that in HSE06 is almost never as stable as charge +1, except in Ga-rich films with no In.", "LAK": -0.5, "HSE06": -0.6}, {"note": "Its form leaves a lasting rearrangement of the film. Its form lies over another that a wider search found at its site. Its form is of a sort that in HSE06 is almost never as stable as charge +1, except in Ga-rich films with no In.", "r²SCAN": -0.4}, {"member": "cell 6, site 73, Zn 29 (2 O)", "note": "Its form lies over another that a wider search found at its site. Its form is of a sort that in HSE06 is almost never as stable as charge +1, except in Ga-rich films with no In.", "r²SCAN": -0.07, "HSE06": -0.17}, {"member": "cell 6, site 73, from a search of the whole cell, Zn 44 (3 O)", "note": "Its form leaves a lasting rearrangement of the film. Its form is of a sort that in HSE06 is almost never as stable as charge +1, except in Ga-rich films with no In.", "r²SCAN": 0.25, "LAK": 0.2, "HSE06": 0.19}, {"member": "cell 7, site 107, Zn 40 (3 O)", "note": "Its form leaves a lasting rearrangement of the film. Its form is of a sort that in HSE06 is almost never as stable as charge +1, except in Ga-rich films with no In.", "r²SCAN": 0.1, "LAK": 0.06, "HSE06": 0.05}, {"member": "cell 7, site 107, Zn 68 (3 O)", "note": "Its form leaves a lasting rearrangement of the film. Its form is of a sort that in HSE06 is almost never as stable as charge +1, except in Ga-rich films with no In.", "r²SCAN": 0.09, "LAK": 0.02, "HSE06": 0.02}, {"member": "cell 7, site 122, Zn 43 (2 O)", "note": "Its form lies over another that a wider search found at its site. Its form is of a sort that in HSE06 is almost never as stable as charge +1, except in Ga-rich films with no In.", "r²SCAN": -0.2, "LAK": -0.22, "HSE06": -0.3}, {"member": "cell 7, site 137, Zn 66 (3 O)", "note": "Its form leaves a lasting rearrangement of the film. Its form lies over another that a wider search found at its site. Its form is of a sort that in HSE06 is almost never as stable as charge +1, except in Ga-rich films with no In.", "r²SCAN": -0.38, "LAK": -0.45, "HSE06": -0.48}, {"member": "cell 7, site 140, Zn 34 (3 O)", "note": "Its form is shallow in r²SCAN, and may ionise in a larger cell. Its form leaves a lasting rearrangement of the film. Its form is of a sort that in HSE06 is almost never as stable as charge +1, except in Ga-rich films with no In.", "r²SCAN": -0.51, "LAK": -0.55, "HSE06": -0.63}, {"member": "cell 7, site 140, Zn 42 (3 O)", "note": "Its form is shallow in r²SCAN, and may ionise in a larger cell. Its form leaves a lasting rearrangement of the film. Its form is of a sort that in HSE06 is almost never as stable as charge +1, except in Ga-rich films with no In."}]}, {"quantity": "the Zn 2p shift of the nearest metal to an H on metal at charge −1, with the hole, in eV", "methods_and_checks": ["Plane-wave PAW DFT in VASP 6.6.1, with the potentials In_d, Ga_d_GW, Zn, O and H, at 450 eV, in a periodic amorphous cell of about 72 metal atoms, made self-consistent at the one k-point (¼, ¼, ¼). Each run begins with a rough one in PBEsol, which in a charged cell gives a BRMIX warning, as it starts from neutral atoms. Every run is a single point at a structure that r²SCAN relaxed in our DFT code, in a cell that a learned potential had quenched. A defect's structure is a minimum from a search about one site. It needn't be the lowest there, nor its charge the stable one. The cell has one defect for about 100 O, and a uniform background cancels any charge. Its O are matched to the perfect film's by the least movement, which also names any vacant site, and a distance from the defect is from the nearest of that site and its H. r²SCAN and LAK are meta-GGAs, and HSE06 is a screened hybrid. A shift is a core electron's binding energy, as XPS sees it, less its element's mean in the perfect cell. An initial-state shift has no hole, and is that of the depth of r²SCAN's 1s level, for the metals too. A shift with the hole comes from the cost in total energy of taking an electron from one atom's O 1s, In 3d, Ga 2p or Zn 2p shell and out of the cell, while the valence electrons relax, without spin, and the atoms and the other core electrons are held. That cost less the 1s level's depth is set against its mean over eight O, or two atoms of that metal, drawn at random from the perfect cell, and the difference is added to the initial-state shift. A defect's cell is aligned with the perfect one on the levels of the half of the atoms that lie furthest from the defect. The atoms described are any hydroxyl's O, the nearest metal to any H on metal and, where electrons are trapped, the nearby metal or pair of metals whose spheres gain most s electrons in r²SCAN. Beside an H, those must also match the metals that hold the electrons in our DFT code. If that leaves no O or no metal, the most changed one is added, which is that within 4 Å whose 1s level the defect moves most, up or down. In, Ga and Zn count as bonded to O within 2.65, 2.35 and 2.5 Å, and to H within 2.45, 2.2 and 2.25, and H to O within 1.3. An initial-state shift can have the wrong sign beside a defect: in our first 450 or so defects, r²SCAN's hole added 0.4 to 1.0 eV at a hydroxyl, and took 0.3 to 1.0 eV from a metal with trapped electrons, 0.2 ± 0.1 from a hydride's metal and 0.1 ± 0.2 from an O beside a vacancy. Beside a charged defect that was alone, with no free carriers, the shifts would be roughly 0.2 eV higher for each positive charge and lower for each negative one, which can be 100% of them, and that isn't added. The few drawn atoms leave the zero of the shifts with a hole unsure by about 0.04 eV, or 8% of a shift of 0.5 eV. In five defects' cells, a cutoff of 600 eV or four k-points moved r²SCAN's shifts by at most 0.01 eV, or 2% of their mean size. Between gases, such shifts were within about 5% of those of PySCF with all electrons, though each metal had only two or three gases. No larger cell was tried, and no second code has repeated a film. Against hydroxyls' measured O 1s shifts in eight crystalline hydroxides and oxyhydroxides, r²SCAN's were 14% (0.16 eV) off on average, mostly too small, which passes our bar of 25%. LAK's and HSE06's were 12% off. In amorphous InGaZnO₄, ZnGa₂O₄ and ZnAl₂O₄, seven separations of O 1s from a metal's line, less the same in that metal's own oxide, were 92% (0.23 eV) off in r²SCAN, which misses that bar, though the sources themselves scatter by 0.1 to 0.3 eV. The shifts of metal–metal bonds in GaSe and InSe had the right sign and were 33% too small, but are too few for a test. No shift at a vacancy or a hydride was checked."], "members": [{"member": "cell 1, site 117, Zn 70 (3 O and 1 H)", "note": "Its form is of a sort that usually isn't the lowest at this charge.", "r²SCAN": 0.31, "LAK": 0.27, "HSE06": 0.29}, {"member": "cell 1, site 123, Zn 51 (3 O and 1 H)", "note": "Its form is of a sort that usually isn't the lowest at this charge.", "LAK": -0.26, "HSE06": -0.27}, {"member": "cell 1, site 154, Zn 34 (3 O and 1 H)", "note": "Its form leaves a lasting rearrangement of the film. Its form is of a sort that usually isn't the lowest at this charge.", "r²SCAN": 0.5, "LAK": 0.51, "HSE06": 0.48}, {"member": "cell 2, site 108, Zn 59 (3 O and 1 H)", "note": "Its form leaves a lasting rearrangement of the film. Its form is of a sort that usually isn't the lowest at this charge.", "r²SCAN": -0.02, "LAK": -0.1, "HSE06": -0.05}, {"member": "cell 2, site 131, Zn 26 (4 O and 1 H)", "note": "Its form is of a sort that usually isn't the lowest at this charge.", "r²SCAN": -0.28, "LAK": -0.28, "HSE06": -0.33}, {"member": "cell 2, site 95, Zn 56 (3 O and 1 H)", "note": "Its form is of a sort that usually isn't the lowest at this charge.", "r²SCAN": -0.37, "HSE06": -0.41}, {"member": "cell 3, site 113, Zn 25 (3 O and 1 H)", "note": "Its form is of a sort that usually isn't the lowest at this charge.", "r²SCAN": -0.01, "LAK": -0.01, "HSE06": -0.04}, {"member": "cell 3, site 124, Zn 24 (3 O and 1 H)", "note": "Its form leaves a lasting rearrangement of the film. Its form is of a sort that usually isn't the lowest at this charge.", "r²SCAN": 0.2, "LAK": 0.19, "HSE06": 0.19}, {"member": "cell 3, site 128, Zn 61 (4 O and 1 H)", "note": "Its form leaves a lasting rearrangement of the film. Its form is of a sort that usually isn't the lowest at this charge.", "HSE06": -0.18}, {"member": "cell 3, site 96, Zn 37 (3 O and 1 H)", "note": "Its form leaves a lasting rearrangement of the film. Its form is of a sort that usually isn't the lowest at this charge.", "HSE06": -0.44}, {"member": "cell 4, site 104, Zn 40 (3 O and 1 H)", "note": "Its form leaves a lasting rearrangement of the film. Its form is of a sort that usually isn't the lowest at this charge.", "r²SCAN": -0.06, "LAK": -0.1, "HSE06": -0.09}, {"member": "cell 4, site 120, Zn 26 (3 O and 1 H)", "note": "Its form is of a sort that usually isn't the lowest at this charge.", "r²SCAN": 0.07, "LAK": 0.06, "HSE06": 0.04}, {"member": "cell 4, site 75, Zn 51 (3 O and 1 H)", "note": "Its form leaves a lasting rearrangement of the film. Its form lies over another that a wider search found at its site. Its form is of a sort that usually isn't the lowest at this charge.", "r²SCAN": 0.0, "LAK": -0.03, "HSE06": 0.0}, {"member": "cell 4, site 75, from a later search, Zn 51 (3 O and 1 H)", "note": "Its form is of a sort that usually isn't the lowest at this charge.", "r²SCAN": 0.14, "LAK": 0.11}, {"member": "cell 5, site 113, Zn 44 (3 O and 1 H)", "note": "Its form leaves a lasting rearrangement of the film. Its form is of a sort that usually isn't the lowest at this charge.", "r²SCAN": -0.19, "HSE06": -0.24}, {"member": "cell 5, site 116, Zn 48 (3 O and 1 H)", "note": "Its form is of a sort that usually isn't the lowest at this charge.", "r²SCAN": 0.04, "LAK": 0.04, "HSE06": 0.0}, {"member": "cell 5, site 126, Zn 62 (3 O and 1 H)", "note": "Its form is of a sort that usually isn't the lowest at this charge.", "r²SCAN": -0.06, "LAK": -0.05, "HSE06": -0.1}, {"member": "cell 5, site 138, Zn 66 (3 O and 1 H)", "note": "Its form is of a sort that usually isn't the lowest at this charge.", "r²SCAN": -0.33}, {"member": "cell 6, site 126, Zn 68 (3 O and 1 H)", "note": "Its form leaves a lasting rearrangement of the film. Its form is of a sort that usually isn't the lowest at this charge.", "r²SCAN": -0.02, "LAK": -0.08, "HSE06": -0.06}, {"note": "Its form is of a sort that usually isn't the lowest at this charge.", "LAK": -0.14, "HSE06": -0.18}, {"member": "cell 7, site 107, Zn 36 (3 O and 1 H)", "note": "Its form leaves a lasting rearrangement of the film. Its form is of a sort that usually isn't the lowest at this charge.", "r²SCAN": 0.45, "HSE06": 0.41}, {"member": "cell 7, site 137, Zn 60 (3 O and 1 H)", "note": "Its form is of a sort that usually isn't the lowest at this charge.", "r²SCAN": 0.4, "LAK": 0.38, "HSE06": 0.4}]}, {"quantity": "the Ga 2p shift of the most changed metal within 4 Å at charge +1, with the hole, in eV", "methods_and_checks": ["Plane-wave PAW DFT in VASP 6.6.1, with the potentials In_d, Ga_d_GW, Zn, O and H, at 450 eV, in a periodic amorphous cell of about 72 metal atoms, made self-consistent at the one k-point (¼, ¼, ¼). Each run begins with a rough one in PBEsol, which in a charged cell gives a BRMIX warning, as it starts from neutral atoms. Every run is a single point at a structure that r²SCAN relaxed in our DFT code, in a cell that a learned potential had quenched. A defect's structure is a minimum from a search about one site. It needn't be the lowest there, nor its charge the stable one. The cell has one defect for about 100 O, and a uniform background cancels any charge. Its O are matched to the perfect film's by the least movement, which also names any vacant site, and a distance from the defect is from the nearest of that site and its H. r²SCAN and LAK are meta-GGAs, and HSE06 is a screened hybrid. A shift is a core electron's binding energy, as XPS sees it, less its element's mean in the perfect cell. An initial-state shift has no hole, and is that of the depth of r²SCAN's 1s level, for the metals too. A shift with the hole comes from the cost in total energy of taking an electron from one atom's O 1s, In 3d, Ga 2p or Zn 2p shell and out of the cell, while the valence electrons relax, without spin, and the atoms and the other core electrons are held. That cost less the 1s level's depth is set against its mean over eight O, or two atoms of that metal, drawn at random from the perfect cell, and the difference is added to the initial-state shift. A defect's cell is aligned with the perfect one on the levels of the half of the atoms that lie furthest from the defect. The atoms described are any hydroxyl's O, the nearest metal to any H on metal and, where electrons are trapped, the nearby metal or pair of metals whose spheres gain most s electrons in r²SCAN. Beside an H, those must also match the metals that hold the electrons in our DFT code. If that leaves no O or no metal, the most changed one is added, which is that within 4 Å whose 1s level the defect moves most, up or down. In, Ga and Zn count as bonded to O within 2.65, 2.35 and 2.5 Å, and to H within 2.45, 2.2 and 2.25, and H to O within 1.3. An initial-state shift can have the wrong sign beside a defect: in our first 450 or so defects, r²SCAN's hole added 0.4 to 1.0 eV at a hydroxyl, and took 0.3 to 1.0 eV from a metal with trapped electrons, 0.2 ± 0.1 from a hydride's metal and 0.1 ± 0.2 from an O beside a vacancy. Beside a charged defect that was alone, with no free carriers, the shifts would be roughly 0.2 eV higher for each positive charge and lower for each negative one, which can be 100% of them, and that isn't added. The few drawn atoms leave the zero of the shifts with a hole unsure by about 0.04 eV, or 8% of a shift of 0.5 eV. In five defects' cells, a cutoff of 600 eV or four k-points moved r²SCAN's shifts by at most 0.01 eV, or 2% of their mean size. Between gases, such shifts were within about 5% of those of PySCF with all electrons, though each metal had only two or three gases. No larger cell was tried, and no second code has repeated a film. Against hydroxyls' measured O 1s shifts in eight crystalline hydroxides and oxyhydroxides, r²SCAN's were 14% (0.16 eV) off on average, mostly too small, which passes our bar of 25%. LAK's and HSE06's were 12% off. In amorphous InGaZnO₄, ZnGa₂O₄ and ZnAl₂O₄, seven separations of O 1s from a metal's line, less the same in that metal's own oxide, were 92% (0.23 eV) off in r²SCAN, which misses that bar, though the sources themselves scatter by 0.1 to 0.3 eV. The shifts of metal–metal bonds in GaSe and InSe had the right sign and were 33% too small, but are too few for a test. No shift at a vacancy or a hydride was checked."], "members": [{"member": "cell 1, site 123, Ga 15 (5 O)", "note": "Its form leaves a lasting rearrangement of the film.", "r²SCAN": -0.13, "LAK": -0.11, "HSE06": -0.14}, {"member": "cell 2, site 108, Ga 9 (4 O)", "note": "Its form leaves a lasting rearrangement of the film. Its form lies over another that a wider search found at its site.", "r²SCAN": -0.04, "LAK": -0.01, "HSE06": -0.02}, {"member": "cell 2, site 131, Ga 23 (4 O)", "note": "Its form leaves a lasting rearrangement of the film.", "LAK": 0.44, "HSE06": 0.47}, {"member": "cell 2, site 134, Ga 1 (4 O)", "note": "Its form leaves a lasting rearrangement of the film.", "r²SCAN": -0.06, "LAK": -0.04, "HSE06": -0.05}, {"member": "cell 2, site 95, Ga 3 (4 O)", "LAK": 0.47}, {"member": "cell 3, site 128, Ga 3 (4 O)", "r²SCAN": 0.1, "LAK": 0.09, "HSE06": 0.1}, {"member": "cell 4, site 104, Ga 18 (4 O)", "note": "Its form leaves a lasting rearrangement of the film.", "r²SCAN": 0.5, "LAK": 0.49, "HSE06": 0.55}, {"member": "cell 4, site 152, Ga 14 (4 O)", "r²SCAN": 0.37, "LAK": 0.36, "HSE06": 0.38}, {"member": "cell 5, site 113, Ga 14 (4 O)", "r²SCAN": 0.38, "LAK": 0.4}, {"member": "cell 7, site 107, Ga 7 (4 O)", "note": "Its form leaves a lasting rearrangement of the film.", "r²SCAN": -0.03, "LAK": -0.04, "HSE06": -0.04}]}]}